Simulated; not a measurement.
{"material": "Ge in Al at 850 K", "family": "solutes at the grain boundaries of a chip's metals", "design": {"metal": "Al", "solute": "Ge", "kelvin": 850}, "subject": "A solute's segregation to high-angle grain boundaries of a metal", "method": "The DFT code: r²SCAN with PAW at 420 eV and Gaussian smearing of 0.2 eV, extrapolated to none, with spin where the host is Ni, and a starting spin on solutes that may keep one. One solute lies in a cube of 108 atoms, or at one of three high-angle boundaries in a periodic bicrystal of 88 to 100. The learned potential PET-OMat (or PET-MAD, for O and F in Ni) picks up to four sites at each, and DFT relaxes them. The boundaries' widths, the harmonic vibrations and the thermal expansion come from such a potential. White and Coghlan's isotherm combines the sites. Each energy is corrected, from DFT's stress, for the strain that the cell would release if the grain could swell or the boundary widen. The boundary's stiffness is the potential's.", "check_against_measurements": {"summary": "Fourteen pairs, eleven in Cu or Ni and one each in Al, Pt and Nb, were compared with tracer diffusion, Auger spectra, microanalysis and boundary energies (among them Divinski and co-workers' on Ag, Bi, Ge and Ni in Cu), whose methods can differ by 0.3 eV, and by 0.9 for Fe in Cu. The change between two solutes, which was tested only in Cu and Ni, was 0.28 eV off, against 0.46 for predicting no change (in Cu alone, 0.27 against 0.34), with 17 of 18 large changes in the right direction, and our values were on average 0.2 eV too strong, and up to 0.5, or 0.7 for Co in Nb, a metal that isn't offered because one of our boundaries in it is unsound. The measured values were about 0.6 of ours, so the error grows with the strength, and none stronger than −1.1 eV was checked outside Fe. In Fe, which isn't offered, ten pairs did worse than predicting no change (0.55 against 0.35). Six more pairs, whose measurements are probably only bounds, came out 0.2 to 0.7 eV stronger than those, and nothing checks a solute in Ag, the deepest site or the added volume. The clean boundaries' energies, which the reports print, failed a check against hot metals (0.92 J/m² in Cu, against 0.63).", "properties": {"free energy of segregation to the boundaries": {"bar": "missed, with an error in a change of 0.28 eV on the fourteen pairs that we picked after seeing the measurements and before calculating, which is just at the bar and beats the 0.46 of predicting no change, and of 0.47 eV, with 12 of 18 large changes in the right direction, under the rules as first written, where predicting no change gives 0.39", "least_change_taken_as_resolved": "0.55 eV"}}, "failed": {"a clean boundary's energy": "an error in a change of 0.60 in the logarithm, against a bar of 0.30 and 0.50 for predicting no change"}}, "limits": "Three ordered boundaries stand for a polycrystal's. The sites fill independently, so solutes neither attract nor repel one another, beyond their own images 7 to 10 Å away. Whether the solute would dissolve or precipitate isn't tested. A site is set aside if the boundary rebuilds around it and stays so without the solute. In the small cell one grain can slide about 1 Å towards a solute. Such sites are kept, and their number is rough. A solute with no preference comes out near −0.05 eV, since the sites that are counted can make several monolayers. A solute with spin starts from one state in each cell, and no lower one is sought. In test cells of non-magnetic metals, of which only Cu's had a grain boundary, other starts lowered none by more than 0.13 eV, except Co in Au (0.7 eV).", "values": [{"property": "volume that one dissolved atom adds", "value": 1.991, "unit": "Å³"}, {"property": "free energy of segregation to the boundaries", "value": -0.375, "unit": "eV"}, {"property": "segregation energy at the deepest site that was calculated", "value": -0.427, "unit": "eV"}], "free_energy_of_segregation_eV_by_kelvin": {"400": -0.369, "500": -0.369, "600": -0.37, "700": -0.371, "800": -0.374, "900": -0.377}, "report": "Al is fcc here, with a = 3.993 Å and a bulk modulus of 92 GPa.\nIn the grain, Ge (in place of one Al, 12 neighbours at 2.84 Å and the next at 3.98) changes the volume by +1.99 Å³, or +13% of one Al atom's. The learned potential PET-OMat relaxed that cell, and r²SCAN's forces on it were too small to ask for a further step.\nThe energy to move one Ge from the grain to each site, without vibrations, so that a negative one attracts it. The learned potential PET-OMat picked and first relaxed these sites, and r²SCAN in the DFT code relaxed them further wherever its forces asked for that. A site's number names a place in that clean boundary, and is the same for every solute in this metal. Its count can take in other sites that are nearly alike.\n  Σ5(210) tilt, clean 0.66 J/m² at 0 K:\n    -0.43 eV, counted as 11.2 sites/nm² (in place of one Al, 0.0 Å from site 1, with like sites only 2.54 Å apart, 10 neighbours at 2.51–3.13 Å and the next at 3.84)\n    -0.28 eV, counted as 11.2 sites/nm² (in place of one Al, 0.0 Å from site 3, 11 neighbours at 2.74–2.95 Å and the next at 3.91)\n    -0.28 eV, counted as 5.6 sites/nm² (in place of one Al, 0.2 Å from site 2, 12 neighbours at 2.82–3.15 Å and the next at 4.00)\n    -0.23 eV, counted as 5.6 sites/nm² (interstitial, 9 neighbours at 2.50–2.89 Å and the next at 3.36)\n  Σ9(221) tilt, clean 0.61 J/m² at 0 K:\n    -0.35 eV, counted as 8.4 sites/nm² (in place of one Al, 0.1 Å from site 2, with like sites only 2.82 Å apart, 10 neighbours at 2.63–3.09 Å and the next at 3.79)\n    -0.33 eV, counted as 8.4 sites/nm² (in place of one Al, 0.1 Å from site 1, with like sites only 2.82 Å apart, 10 neighbours at 2.60–2.99 Å and the next at 3.86)\n    -0.18 eV, counted as 8.4 sites/nm² (in place of one Al, 0.1 Å from site 4, with like sites only 2.82 Å apart, 11 neighbours at 2.80–3.03 Å and the next at 3.70)\n    -0.03 eV, counted as 4.2 sites/nm² (interstitial, with like sites only 2.81 Å apart, 5 neighbours at 2.47–2.66 Å and the next at 2.96)\n  Σ5(100) twist, clean 0.49 J/m² at 0 K:\n    -0.36 eV, counted as 20.1 sites/nm² (in place of one Al, 0.0 Å from site 1, with like sites only 2.62 Å apart, 10 neighbours at 2.59–2.97 Å and the next at 3.67)\n    -0.19 eV, counted as 5.0 sites/nm² (in place of one Al, 0.1 Å from site 2, 12 neighbours at 2.85–3.06 Å and the next at 3.99)\n    +0.00 eV, counted as 20.1 sites/nm² (in place of one Al, 0.0 Å from site 3, with like sites only 2.79 Å apart, 12 neighbours at 2.76–2.99 Å and the next at 3.92)\nTo the three boundaries together, at 850 K and a quarter of a monolayer, the free energy of segregation is -0.38 eV. It would be -0.40 without the vibrations and thermal expansion, which are the learned potential's, on the structures that it relaxed.\nThe isotherm gives every solute a lone atom's energy, even on neighbouring sites. If only every second one could fill where like sites are marked as close, and no site but those listed, the free energy would be -0.34 eV.", "cells": [{"cell": "clean grain", "dft_version": "0.2.0", "k_mesh": [8, 8, 8], "energy_eV": -58364.29508489518, "stress_GPa": [[-0.036, 0.0, -0.0], [0.0, -0.036, 0.0], [-0.0, 0.0, -0.036]], "total_site_moment_bohr_magnetons": 0.0, "start_made_by": "the ideal lattice", "start_angstrom": {"symbols": ["Al", "Al", "Al", "Al", "Al", "Al", "Al", "Al", "Al", "Al", "Al", "Al", "Al", "Al", "Al", "Al", "Al", "Al", "Al", "Al", "Al", "Al", "Al", "Al", "Al", "Al", "Al", "Al", "Al", "Al", "Al", "Al", "Al", "Al", "Al", "Al", "Al", "Al", "Al", "Al", "Al", "Al", "Al", "Al", "Al", "Al", "Al", "Al", "Al", "Al", "Al", "Al", "Al", "Al", "Al", "Al", "Al", "Al", "Al", "Al", "Al", "Al", "Al", "Al", "Al", "Al", "Al", "Al", "Al", "Al", "Al", "Al", "Al", "Al", "Al", "Al", "Al", "Al", "Al", "Al", "Al", "Al", "Al", "Al", "Al", "Al", "Al", "Al", "Al", "Al", "Al", "Al", "Al", "Al", "Al", "Al", "Al", "Al", "Al", "Al", "Al", "Al", "Al", "Al", "Al", "Al", "Al", "Al"], "cell": [[11.9796, 0.0, 0.0], [0.0, 11.9796, 0.0], [0.0, 0.0, 11.9796]], "positions": [[0.0, 0.0, 0.0], [0.0, 1.9966, 1.9966], [1.9966, 0.0, 1.9966], [1.9966, 1.9966, 0.0], [0.0, 0.0, 3.9932], [0.0, 1.9966, 5.9898], [1.9966, 0.0, 5.9898], [1.9966, 1.9966, 3.9932], [0.0, 0.0, 7.9864], [0.0, 1.9966, 9.983], [1.9966, 0.0, 9.983], [1.9966, 1.9966, 7.9864], [0.0, 3.9932, 0.0], [0.0, 5.9898, 1.9966], [1.9966, 3.9932, 1.9966], [1.9966, 5.9898, 0.0], [0.0, 3.9932, 3.9932], [0.0, 5.9898, 5.9898], [1.9966, 3.9932, 5.9898], [1.9966, 5.9898, 3.9932], [0.0, 3.9932, 7.9864], [0.0, 5.9898, 9.983], [1.9966, 3.9932, 9.983], [1.9966, 5.9898, 7.9864], [0.0, 7.9864, 0.0], [0.0, 9.983, 1.9966], [1.9966, 7.9864, 1.9966], [1.9966, 9.983, 0.0], [0.0, 7.9864, 3.9932], [0.0, 9.983, 5.9898], [1.9966, 7.9864, 5.9898], [1.9966, 9.983, 3.9932], [0.0, 7.9864, 7.9864], [0.0, 9.983, 9.983], [1.9966, 7.9864, 9.983], [1.9966, 9.983, 7.9864], [3.9932, 0.0, 0.0], [3.9932, 1.9966, 1.9966], [5.9898, 0.0, 1.9966], [5.9898, 1.9966, 0.0], [3.9932, 0.0, 3.9932], [3.9932, 1.9966, 5.9898], [5.9898, 0.0, 5.9898], [5.9898, 1.9966, 3.9932], [3.9932, 0.0, 7.9864], [3.9932, 1.9966, 9.983], [5.9898, 0.0, 9.983], [5.9898, 1.9966, 7.9864], [3.9932, 3.9932, 0.0], [3.9932, 5.9898, 1.9966], [5.9898, 3.9932, 1.9966], [5.9898, 5.9898, 0.0], [3.9932, 3.9932, 3.9932], [3.9932, 5.9898, 5.9898], [5.9898, 3.9932, 5.9898], [5.9898, 5.9898, 3.9932], [3.9932, 3.9932, 7.9864], [3.9932, 5.9898, 9.983], [5.9898, 3.9932, 9.983], [5.9898, 5.9898, 7.9864], [3.9932, 7.9864, 0.0], [3.9932, 9.983, 1.9966], [5.9898, 7.9864, 1.9966], [5.9898, 9.983, 0.0], [3.9932, 7.9864, 3.9932], [3.9932, 9.983, 5.9898], [5.9898, 7.9864, 5.9898], [5.9898, 9.983, 3.9932], [3.9932, 7.9864, 7.9864], [3.9932, 9.983, 9.983], [5.9898, 7.9864, 9.983], [5.9898, 9.983, 7.9864], [7.9864, 0.0, 0.0], [7.9864, 1.9966, 1.9966], [9.983, 0.0, 1.9966], [9.983, 1.9966, 0.0], [7.9864, 0.0, 3.9932], [7.9864, 1.9966, 5.9898], [9.983, 0.0, 5.9898], [9.983, 1.9966, 3.9932], [7.9864, 0.0, 7.9864], [7.9864, 1.9966, 9.983], [9.983, 0.0, 9.983], [9.983, 1.9966, 7.9864], [7.9864, 3.9932, 0.0], [7.9864, 5.9898, 1.9966], [9.983, 3.9932, 1.9966], [9.983, 5.9898, 0.0], [7.9864, 3.9932, 3.9932], [7.9864, 5.9898, 5.9898], [9.983, 3.9932, 5.9898], [9.983, 5.9898, 3.9932], [7.9864, 3.9932, 7.9864], [7.9864, 5.9898, 9.983], [9.983, 3.9932, 9.983], [9.983, 5.9898, 7.9864], [7.9864, 7.9864, 0.0], [7.9864, 9.983, 1.9966], [9.983, 7.9864, 1.9966], [9.983, 9.983, 0.0], [7.9864, 7.9864, 3.9932], [7.9864, 9.983, 5.9898], [9.983, 7.9864, 5.9898], [9.983, 9.983, 3.9932], [7.9864, 7.9864, 7.9864], [7.9864, 9.983, 9.983], [9.983, 7.9864, 9.983], [9.983, 9.983, 7.9864]]}, "relaxed_by_dft_angstrom": {"symbols": ["Al", "Al", "Al", "Al", "Al", "Al", "Al", "Al", "Al", "Al", "Al", "Al", "Al", "Al", "Al", "Al", "Al", "Al", "Al", "Al", "Al", "Al", "Al", "Al", "Al", "Al", "Al", "Al", "Al", "Al", "Al", "Al", "Al", "Al", "Al", "Al", "Al", "Al", "Al", "Al", "Al", "Al", "Al", "Al", "Al", "Al", "Al", "Al", "Al", "Al", "Al", "Al", "Al", "Al", "Al", "Al", "Al", "Al", "Al", "Al", "Al", "Al", "Al", "Al", "Al", "Al", "Al", "Al", "Al", "Al", "Al", "Al", "Al", "Al", "Al", "Al", "Al", "Al", "Al", "Al", "Al", "Al", "Al", "Al", "Al", "Al", "Al", "Al", "Al", "Al", "Al", "Al", "Al", "Al", "Al", "Al", "Al", "Al", "Al", "Al", "Al", "Al", "Al", "Al", "Al", "Al", "Al", "Al"], "cell": [[11.9796, 0.0, 0.0], [0.0, 11.9796, 0.0], [0.0, 0.0, 11.9796]], "positions": [[0.0, 0.0, -0.0], [0.0, 1.9966, 1.9966], [1.9966, 0.0, 1.9966], [1.9966, 1.9966, -0.0], [0.0, 0.0, 3.9932], [0.0, 1.9966, 5.9898], [1.9966, 0.0, 5.9898], [1.9966, 1.9966, 3.9932], [0.0, 0.0, 7.9864], [0.0, 1.9966, 9.983], [1.9966, 0.0, 9.983], [1.9966, 1.9966, 7.9864], [0.0, 3.9932, -0.0], [0.0, 5.9898, 1.9966], [1.9966, 3.9932, 1.9966], [1.9966, 5.9898, -0.0], [0.0, 3.9932, 3.9932], [0.0, 5.9898, 5.9898], [1.9966, 3.9932, 5.9898], [1.9966, 5.9898, 3.9932], [0.0, 3.9932, 7.9864], [0.0, 5.9898, 9.983], [1.9966, 3.9932, 9.983], [1.9966, 5.9898, 7.9864], [0.0, 7.9864, -0.0], [0.0, 9.983, 1.9966], [1.9966, 7.9864, 1.9966], [1.9966, 9.983, -0.0], [0.0, 7.9864, 3.9932], [0.0, 9.983, 5.9898], [1.9966, 7.9864, 5.9898], [1.9966, 9.983, 3.9932], [0.0, 7.9864, 7.9864], [0.0, 9.983, 9.983], [1.9966, 7.9864, 9.983], [1.9966, 9.983, 7.9864], [3.9932, 0.0, -0.0], [3.9932, 1.9966, 1.9966], [5.9898, 0.0, 1.9966], [5.9898, 1.9966, -0.0], [3.9932, 0.0, 3.9932], [3.9932, 1.9966, 5.9898], [5.9898, 0.0, 5.9898], [5.9898, 1.9966, 3.9932], [3.9932, 0.0, 7.9864], [3.9932, 1.9966, 9.983], [5.9898, 0.0, 9.983], [5.9898, 1.9966, 7.9864], [3.9932, 3.9932, -0.0], [3.9932, 5.9898, 1.9966], [5.9898, 3.9932, 1.9966], [5.9898, 5.9898, -0.0], [3.9932, 3.9932, 3.9932], [3.9932, 5.9898, 5.9898], [5.9898, 3.9932, 5.9898], [5.9898, 5.9898, 3.9932], [3.9932, 3.9932, 7.9864], [3.9932, 5.9898, 9.983], [5.9898, 3.9932, 9.983], [5.9898, 5.9898, 7.9864], [3.9932, 7.9864, -0.0], [3.9932, 9.983, 1.9966], [5.9898, 7.9864, 1.9966], [5.9898, 9.983, -0.0], [3.9932, 7.9864, 3.9932], [3.9932, 9.983, 5.9898], [5.9898, 7.9864, 5.9898], [5.9898, 9.983, 3.9932], [3.9932, 7.9864, 7.9864], [3.9932, 9.983, 9.983], [5.9898, 7.9864, 9.983], [5.9898, 9.983, 7.9864], [7.9864, 0.0, -0.0], [7.9864, 1.9966, 1.9966], [9.983, 0.0, 1.9966], [9.983, 1.9966, -0.0], [7.9864, 0.0, 3.9932], [7.9864, 1.9966, 5.9898], [9.983, 0.0, 5.9898], [9.983, 1.9966, 3.9932], [7.9864, 0.0, 7.9864], [7.9864, 1.9966, 9.983], [9.983, 0.0, 9.983], [9.983, 1.9966, 7.9864], [7.9864, 3.9932, -0.0], [7.9864, 5.9898, 1.9966], [9.983, 3.9932, 1.9966], [9.983, 5.9898, -0.0], [7.9864, 3.9932, 3.9932], [7.9864, 5.9898, 5.9898], [9.983, 3.9932, 5.9898], [9.983, 5.9898, 3.9932], [7.9864, 3.9932, 7.9864], [7.9864, 5.9898, 9.983], [9.983, 3.9932, 9.983], [9.983, 5.9898, 7.9864], [7.9864, 7.9864, -0.0], [7.9864, 9.983, 1.9966], [9.983, 7.9864, 1.9966], [9.983, 9.983, -0.0], [7.9864, 7.9864, 3.9932], [7.9864, 9.983, 5.9898], [9.983, 7.9864, 5.9898], [9.983, 9.983, 3.9932], [7.9864, 7.9864, 7.9864], [7.9864, 9.983, 9.983], [9.983, 7.9864, 9.983], [9.983, 9.983, 7.9864]]}}, {"cell": "grain with one Ge", "site": "in place of one Al, 12 neighbours at 2.84 Å and the next at 3.98", "energy_from_the_grain_eV": 0.0, "k_mesh": [8, 8, 8], "energy_eV": -62126.15748576693, "stress_GPa": [[-0.1423, -0.0, -0.0], [-0.0, -0.1423, -0.0], [-0.0, -0.0, -0.1423]], "total_site_moment_bohr_magnetons": 0.0, "start_made_by": "relaxation in the learned potential PET-OMat", "start_angstrom": {"symbols": ["Ge", "Al", "Al", "Al", "Al", "Al", "Al", "Al", "Al", "Al", "Al", "Al", "Al", "Al", "Al", "Al", "Al", "Al", "Al", "Al", "Al", "Al", "Al", "Al", "Al", "Al", "Al", "Al", "Al", "Al", "Al", "Al", "Al", "Al", "Al", "Al", "Al", "Al", "Al", "Al", "Al", "Al", "Al", "Al", "Al", "Al", "Al", "Al", "Al", "Al", "Al", "Al", "Al", "Al", "Al", "Al", "Al", "Al", "Al", "Al", "Al", "Al", "Al", "Al", "Al", "Al", "Al", "Al", "Al", "Al", "Al", "Al", "Al", "Al", "Al", "Al", "Al", "Al", "Al", "Al", "Al", "Al", "Al", "Al", "Al", "Al", "Al", "Al", "Al", "Al", "Al", "Al", "Al", "Al", "Al", "Al", "Al", "Al", "Al", "Al", "Al", "Al", "Al", "Al", "Al", "Al", "Al", "Al"], "cell": [[11.9796, 0.0, 0.0], [0.0, 11.9796, 0.0], [0.0, 0.0, 11.9796]], "positions": [[0.001141, 0.002503, 0.005775], [0.001141, 2.012256, 2.015528], [2.010894, 0.002503, 2.015528], [2.010894, 2.012256, 0.005775], [0.001141, 0.002503, 3.987822], [0.001141, 1.995623, 5.995575], [1.994261, 0.002503, 5.995575], [2.000904, 2.002266, 4.002578], [0.001141, 0.002503, 8.003328], [0.001141, 2.012256, 9.975622], [2.010894, 0.002503, 9.975622], [2.000904, 2.002266, 7.988573], [0.001141, 3.98455, 0.005775], [0.001141, 5.992303, 1.998895], [2.000904, 3.999306, 2.005538], [1.994261, 5.992303, 0.005775], [0.001141, 4.000351, 4.003623], [0.001141, 5.992303, 5.995575], [1.998912, 3.996808, 5.995575], [1.998912, 5.992303, 4.00008], [0.001141, 4.000351, 7.987528], [0.001141, 5.992303, 9.992255], [2.000904, 3.999306, 9.985612], [1.998912, 5.992303, 7.99107], [0.001141, 8.000056, 0.005775], [0.001141, 9.97235, 2.015528], [2.000904, 7.985301, 2.005538], [2.010894, 9.97235, 0.005775], [0.001141, 7.984256, 4.003623], [0.001141, 9.988983, 5.995575], [1.998912, 7.987798, 5.995575], [2.000904, 9.98234, 4.002578], [0.001141, 7.984256, 7.987528], [0.001141, 9.97235, 9.975622], [2.000904, 7.985301, 9.985612], [2.000904, 9.98234, 7.988573], [3.983188, 0.002503, 0.005775], [3.997944, 2.002266, 2.005538], [5.990941, 0.002503, 1.998895], [5.990941, 1.995623, 0.005775], [3.998989, 0.002503, 4.003623], [3.995447, 2.000273, 5.995575], [5.990941, 0.002503, 5.995575], [5.990941, 2.000273, 4.00008], [3.998989, 0.002503, 7.987528], [3.997944, 2.002266, 9.985612], [5.990941, 0.002503, 9.992255], [5.990941, 2.000273, 7.99107], [3.998989, 4.000351, 0.005775], [3.995447, 5.992303, 2.003545], [5.990941, 3.996808, 2.003545], [5.990941, 5.992303, 0.005775], [3.99625, 3.997612, 4.000884], [3.994772, 5.992303, 5.995575], [5.990941, 3.996133, 5.995575], [5.990941, 5.992303, 3.999405], [3.99625, 3.997612, 7.990266], [3.995447, 5.992303, 9.987605], [5.990941, 3.996808, 9.987605], [5.990941, 5.992303, 7.991745], [3.998989, 7.984256, 0.005775], [3.997944, 9.98234, 2.005538], [5.990941, 7.987798, 2.003545], [5.990941, 9.988983, 0.005775], [3.99625, 7.986994, 4.000884], [3.995447, 9.984333, 5.995575], [5.990941, 7.988473, 5.995575], [5.990941, 9.984333, 4.00008], [3.99625, 7.986994, 7.990266], [3.997944, 9.98234, 9.985612], [5.990941, 7.987798, 9.987605], [5.990941, 9.984333, 7.99107], [7.998695, 0.002503, 0.005775], [7.983939, 2.002266, 2.005538], [9.970989, 0.002503, 2.015528], [9.970989, 2.012256, 0.005775], [7.982894, 0.002503, 4.003623], [7.986436, 2.000273, 5.995575], [9.987622, 0.002503, 5.995575], [9.980978, 2.002266, 4.002578], [7.982894, 0.002503, 7.987528], [7.983939, 2.002266, 9.985612], [9.970989, 0.002503, 9.975622], [9.980978, 2.002266, 7.988573], [7.982894, 4.000351, 0.005775], [7.986436, 5.992303, 2.003545], [9.980978, 3.999306, 2.005538], [9.987622, 5.992303, 0.005775], [7.985632, 3.997612, 4.000884], [7.987111, 5.992303, 5.995575], [9.982971, 3.996808, 5.995575], [9.982971, 5.992303, 4.00008], [7.985632, 3.997612, 7.990266], [7.986436, 5.992303, 9.987605], [9.980978, 3.999306, 9.985612], [9.982971, 5.992303, 7.99107], [7.982894, 7.984256, 0.005775], [7.983939, 9.98234, 2.005538], [9.980978, 7.985301, 2.005538], [9.970989, 9.97235, 0.005775], [7.985632, 7.986994, 4.000884], [7.986436, 9.984333, 5.995575], [9.982971, 7.987798, 5.995575], [9.980978, 9.98234, 4.002578], [7.985632, 7.986994, 7.990266], [7.983939, 9.98234, 9.985612], [9.980978, 7.985301, 9.985612], [9.980978, 9.98234, 7.988573]]}, "relaxed_by_dft_angstrom": {"symbols": ["Ge", "Al", "Al", "Al", "Al", "Al", "Al", "Al", "Al", "Al", "Al", "Al", "Al", "Al", "Al", "Al", "Al", "Al", "Al", "Al", "Al", "Al", "Al", "Al", "Al", "Al", "Al", "Al", "Al", "Al", "Al", "Al", "Al", "Al", "Al", "Al", "Al", "Al", "Al", "Al", "Al", "Al", "Al", "Al", "Al", "Al", "Al", "Al", "Al", "Al", "Al", "Al", "Al", "Al", "Al", "Al", "Al", "Al", "Al", "Al", "Al", "Al", "Al", "Al", "Al", "Al", "Al", "Al", "Al", "Al", "Al", "Al", "Al", "Al", "Al", "Al", "Al", "Al", "Al", "Al", "Al", "Al", "Al", "Al", "Al", "Al", "Al", "Al", "Al", "Al", "Al", "Al", "Al", "Al", "Al", "Al", "Al", "Al", "Al", "Al", "Al", "Al", "Al", "Al", "Al", "Al", "Al", "Al"], "cell": [[11.9796, 0.0, 0.0], [0.0, 11.9796, 0.0], [0.0, 0.0, 11.9796]], "positions": [[0.001141, 0.002503, 0.005775], [0.001141, 2.012256, 2.015528], [2.010894, 0.002503, 2.015528], [2.010894, 2.012256, 0.005775], [0.001141, 0.002503, 3.987822], [0.001141, 1.995623, 5.995575], [1.994261, 0.002503, 5.995575], [2.000904, 2.002266, 4.002578], [0.001141, 0.002503, 8.003328], [0.001141, 2.012256, 9.975622], [2.010894, 0.002503, 9.975622], [2.000904, 2.002266, 7.988573], [0.001141, 3.98455, 0.005775], [0.001141, 5.992303, 1.998895], [2.000904, 3.999306, 2.005538], [1.994261, 5.992303, 0.005775], [0.001141, 4.000351, 4.003623], [0.001141, 5.992303, 5.995575], [1.998911, 3.996808, 5.995575], [1.998911, 5.992303, 4.00008], [0.001141, 4.000351, 7.987528], [0.001141, 5.992303, 9.992255], [2.000904, 3.999306, 9.985612], [1.998911, 5.992303, 7.99107], [0.001141, 8.000056, 0.005775], [0.001141, 9.97235, 2.015528], [2.000904, 7.985301, 2.005538], [2.010894, 9.97235, 0.005775], [0.001141, 7.984256, 4.003623], [0.001141, 9.988983, 5.995575], [1.998911, 7.987798, 5.995575], [2.000904, 9.98234, 4.002578], [0.001141, 7.984256, 7.987528], [0.001141, 9.97235, 9.975622], [2.000904, 7.985301, 9.985612], [2.000904, 9.98234, 7.988573], [3.983188, 0.002503, 0.005775], [3.997944, 2.002266, 2.005538], [5.990941, 0.002503, 1.998895], [5.990941, 1.995623, 0.005775], [3.998989, 0.002503, 4.003623], [3.995446, 2.000273, 5.995575], [5.990941, 0.002503, 5.995575], [5.990941, 2.000273, 4.00008], [3.998989, 0.002503, 7.987528], [3.997944, 2.002266, 9.985612], [5.990941, 0.002503, 9.992255], [5.990941, 2.000273, 7.99107], [3.998989, 4.000351, 0.005775], [3.995446, 5.992303, 2.003545], [5.990941, 3.996808, 2.003545], [5.990941, 5.992303, 0.005775], [3.99625, 3.997612, 4.000884], [3.994771, 5.992303, 5.995575], [5.990941, 3.996133, 5.995575], [5.990941, 5.992303, 3.999405], [3.99625, 3.997612, 7.990266], [3.995446, 5.992303, 9.987605], [5.990941, 3.996808, 9.987605], [5.990941, 5.992303, 7.991745], [3.998989, 7.984256, 0.005775], [3.997944, 9.98234, 2.005538], [5.990941, 7.987798, 2.003545], [5.990941, 9.988983, 0.005775], [3.99625, 7.986994, 4.000884], [3.995446, 9.984333, 5.995575], [5.990941, 7.988473, 5.995575], [5.990941, 9.984333, 4.00008], [3.99625, 7.986994, 7.990266], [3.997944, 9.98234, 9.985612], [5.990941, 7.987798, 9.987605], [5.990941, 9.984333, 7.99107], [7.998694, 0.002503, 0.005775], [7.983939, 2.002266, 2.005538], [9.970988, 0.002503, 2.015528], [9.970988, 2.012256, 0.005775], [7.982894, 0.002503, 4.003623], [7.986436, 2.000273, 5.995575], [9.987621, 0.002503, 5.995575], [9.980978, 2.002266, 4.002578], [7.982894, 0.002503, 7.987528], [7.983939, 2.002266, 9.985612], [9.970988, 0.002503, 9.975622], [9.980978, 2.002266, 7.988573], [7.982894, 4.000351, 0.005775], [7.986436, 5.992303, 2.003545], [9.980978, 3.999306, 2.005538], [9.987621, 5.992303, 0.005775], [7.985632, 3.997612, 4.000884], [7.987111, 5.992303, 5.995575], [9.982971, 3.996808, 5.995575], [9.982971, 5.992303, 4.00008], [7.985632, 3.997612, 7.990266], [7.986436, 5.992303, 9.987605], [9.980978, 3.999306, 9.985612], [9.982971, 5.992303, 7.99107], [7.982894, 7.984256, 0.005775], [7.983939, 9.98234, 2.005538], [9.980978, 7.985301, 2.005538], [9.970988, 9.97235, 0.005775], [7.985632, 7.986994, 4.000884], [7.986436, 9.984333, 5.995575], [9.982971, 7.987798, 5.995575], [9.980978, 9.98234, 4.002578], [7.985632, 7.986994, 7.990266], [7.983939, 9.98234, 9.985612], [9.980978, 7.985301, 9.985612], [9.980978, 9.98234, 7.988573]]}}, {"cell": "clean Σ5(210) tilt boundary", "dft_version": "0.2.0", "k_mesh": [6, 6, 3], "energy_eV": -47550.19484533505, "stress_GPa": [[1.1474, -0.0081, -0.0305], [-0.0081, 1.0438, -0.0202], [-0.0305, -0.0202, -0.1638]], "total_site_moment_bohr_magnetons": 0.0, "start_made_by": "relaxation in the learned potential PET-OMat", "start_angstrom": {"symbols": ["Al", "Al", "Al", "Al", "Al", "Al", "Al", "Al", "Al", "Al", "Al", "Al", "Al", "Al", "Al", "Al", "Al", "Al", "Al", "Al", "Al", "Al", "Al", "Al", "Al", "Al", "Al", "Al", "Al", "Al", "Al", "Al", "Al", "Al", "Al", "Al", "Al", "Al", "Al", "Al", "Al", "Al", "Al", "Al", "Al", "Al", "Al", "Al", "Al", "Al", "Al", "Al", "Al", "Al", "Al", "Al", "Al", "Al", "Al", "Al", "Al", "Al", "Al", "Al", "Al", "Al", "Al", "Al", "Al", "Al", "Al", "Al", "Al", "Al", "Al", "Al", "Al", "Al", "Al", "Al", "Al", "Al", "Al", "Al", "Al", "Al", "Al", "Al"], "cell": [[7.9864, 0.0, 0.0], [0.0, 8.929067, 0.0], [1.963323, -0.967316, 20.647925]], "positions": [[3.969121, 7.983656, 16.327994], [3.970422, 5.319845, 17.03033], [1.972177, 7.093885, 17.963649], [1.97211, 4.444408, 18.904418], [3.968736, 6.201106, 19.753597], [9.958331, -0.945847, 20.659217], [2.005004, 1.803582, 0.916911], [4.00163, 3.560279, 1.76609], [4.001562, 0.910802, 2.706859], [2.003317, 2.684842, 3.640178], [2.004619, 0.021032, 4.342514], [1.979569, 6.159783, 15.052795], [3.98274, 8.010216, 13.777139], [1.985715, 0.882248, 13.066823], [1.986866, 7.1207, 12.142896], [3.984285, 0.014464, 11.191094], [7.97837, 6.23461, 10.335254], [1.989455, 7.990224, 9.479414], [3.986874, 0.883988, 8.527612], [3.988024, 7.122439, 7.603685], [1.990999, -0.005528, 6.893369], [3.99417, 1.844905, 5.617713], [5.965721, 3.519122, 16.327994], [5.967022, 0.855312, 17.03033], [3.968777, 2.629352, 17.963649], [3.96871, -0.020125, 18.904418], [5.965336, 1.736572, 19.753597], [3.968531, 3.518686, 20.659217], [4.001604, 6.268115, 0.916911], [5.99823, 8.024813, 1.76609], [5.998162, 5.375336, 2.706859], [3.999917, 7.149376, 3.640178], [4.001219, 4.485565, 4.342514], [3.976169, 1.695249, 15.052795], [5.97934, 3.545683, 13.777139], [3.982315, 5.346782, 13.066823], [3.983466, 2.656167, 12.142896], [5.980885, 4.478997, 11.191094], [1.98857, 1.770077, 10.335254], [3.986055, 3.52569, 9.479414], [5.983474, 5.348521, 8.527612], [5.984624, 2.657906, 7.603685], [3.987599, 4.459005, 6.893369], [5.99077, 6.309438, 5.617713], [7.962321, 7.983656, 16.327994], [7.963622, 5.319845, 17.03033], [5.965377, 7.093885, 17.963649], [5.96531, 4.444408, 18.904418], [7.961936, 6.201106, 19.753597], [5.965131, -0.945847, 20.659217], [5.998204, 1.803582, 0.916911], [7.99483, 3.560279, 1.76609], [7.994762, 0.910802, 2.706859], [5.996517, 2.684842, 3.640178], [5.997819, 0.021032, 4.342514], [5.972769, 6.159783, 15.052795], [7.97594, 8.010216, 13.777139], [5.978915, 0.882248, 13.066823], [5.980066, 7.1207, 12.142896], [7.977485, 0.014464, 11.191094], [3.98517, 6.23461, 10.335254], [5.982655, 7.990224, 9.479414], [7.980074, 0.883988, 8.527612], [7.981224, 7.122439, 7.603685], [5.984199, -0.005528, 6.893369], [7.98737, 1.844905, 5.617713], [1.972521, 3.519122, 16.327994], [1.973822, 0.855312, 17.03033], [7.961977, 2.629352, 17.963649], [7.96191, -0.020125, 18.904418], [1.972136, 1.736572, 19.753597], [7.961731, 3.518686, 20.659217], [7.994804, 6.268115, 0.916911], [2.00503, 8.024813, 1.76609], [2.004962, 5.375336, 2.706859], [7.993117, 7.149376, 3.640178], [7.994419, 4.485565, 4.342514], [7.969369, 1.695249, 15.052795], [1.98614, 3.545683, 13.777139], [7.975515, 5.346782, 13.066823], [7.976666, 2.656167, 12.142896], [1.987685, 4.478997, 11.191094], [5.98177, 1.770077, 10.335254], [7.979255, 3.52569, 9.479414], [1.990274, 5.348521, 8.527612], [1.991424, 2.657906, 7.603685], [7.980799, 4.459005, 6.893369], [1.99757, 6.309438, 5.617713]]}, "relaxed_by_dft_angstrom": {"symbols": ["Al", "Al", "Al", "Al", "Al", "Al", "Al", "Al", "Al", "Al", "Al", "Al", "Al", "Al", "Al", "Al", "Al", "Al", "Al", "Al", "Al", "Al", "Al", "Al", "Al", "Al", "Al", "Al", "Al", "Al", "Al", "Al", "Al", "Al", "Al", "Al", "Al", "Al", "Al", "Al", "Al", "Al", "Al", "Al", "Al", "Al", "Al", "Al", "Al", "Al", "Al", "Al", "Al", "Al", "Al", "Al", "Al", "Al", "Al", "Al", "Al", "Al", "Al", "Al", "Al", "Al", "Al", "Al", "Al", "Al", "Al", "Al", "Al", "Al", "Al", "Al", "Al", "Al", "Al", "Al", "Al", "Al", "Al", "Al", "Al", "Al", "Al", "Al"], "cell": [[7.9864, 0.0, 0.0], [0.0, 8.929067, 0.0], [1.963323, -0.967316, 20.647925]], "positions": [[3.97259, 7.97898, 16.325213], [3.972203, 5.308927, 17.015453], [1.974022, 7.07277, 17.953382], [1.972997, 4.421212, 18.898987], [3.969067, 6.188509, 19.753048], [9.958331, -0.945848, 20.659217], [2.004673, 1.816178, 0.91746], [4.000743, 3.583476, 1.771521], [3.999718, 0.931918, 2.717126], [2.001537, 2.695761, 3.655055], [2.00115, 0.025707, 4.345295], [1.978063, 6.17674, 15.056726], [3.980667, 8.007582, 13.782592], [1.9841, 0.87279, 13.089037], [1.985766, 7.104908, 12.143829], [3.983712, 0.001213, 11.19996], [7.97837, 6.234611, 10.335254], [1.990027, 8.003474, 9.470548], [3.987973, 0.89978, 8.526679], [3.98964, 7.131898, 7.581471], [1.993072, -0.002894, 6.887916], [3.995676, 1.827947, 5.613782], [5.96919, 3.514447, 16.325213], [5.968803, 0.844393, 17.015453], [3.970622, 2.608236, 17.953382], [3.969597, -0.043322, 18.898987], [5.965667, 1.723976, 19.753048], [3.968531, 3.518686, 20.659217], [4.001273, 6.280712, 0.91746], [5.997343, 8.04801, 1.771521], [5.996318, 5.396451, 2.717126], [3.998137, 7.160294, 3.655055], [3.99775, 4.490241, 4.345295], [3.974663, 1.712207, 15.056726], [5.977267, 3.543048, 13.782592], [3.9807, 5.337323, 13.089037], [3.982366, 2.640374, 12.143829], [5.980312, 4.465747, 11.19996], [1.98857, 1.770077, 10.335254], [3.986627, 3.538941, 9.470548], [5.984573, 5.364313, 8.526679], [5.98624, 2.667364, 7.581471], [3.989672, 4.461639, 6.887916], [5.992276, 6.292481, 5.613782], [7.96579, 7.97898, 16.325213], [7.965403, 5.308927, 17.015453], [5.967222, 7.07277, 17.953382], [5.966197, 4.421212, 18.898987], [7.962267, 6.188509, 19.753048], [5.965131, -0.945848, 20.659217], [5.997873, 1.816178, 0.91746], [7.993943, 3.583476, 1.771521], [7.992918, 0.931918, 2.717126], [5.994737, 2.695761, 3.655055], [5.99435, 0.025707, 4.345295], [5.971263, 6.17674, 15.056726], [7.973867, 8.007582, 13.782592], [5.9773, 0.87279, 13.089037], [5.978966, 7.104908, 12.143829], [7.976912, 0.001213, 11.19996], [3.98517, 6.234611, 10.335254], [5.983227, 8.003474, 9.470548], [7.981173, 0.89978, 8.526679], [7.98284, 7.131898, 7.581471], [5.986272, -0.002894, 6.887916], [7.988876, 1.827947, 5.613782], [1.97599, 3.514447, 16.325213], [1.975603, 0.844393, 17.015453], [7.963822, 2.608236, 17.953382], [7.962797, -0.043322, 18.898987], [1.972467, 1.723976, 19.753048], [7.961731, 3.518686, 20.659217], [7.994473, 6.280712, 0.91746], [2.004143, 8.04801, 1.771521], [2.003118, 5.396451, 2.717126], [7.991337, 7.160294, 3.655055], [7.99095, 4.490241, 4.345295], [7.967863, 1.712207, 15.056726], [1.984067, 3.543048, 13.782592], [7.9739, 5.337323, 13.089037], [7.975566, 2.640374, 12.143829], [1.987112, 4.465747, 11.19996], [5.98177, 1.770077, 10.335254], [7.979827, 3.538941, 9.470548], [1.991373, 5.364313, 8.526679], [1.99304, 2.667364, 7.581471], [7.982872, 4.461639, 6.887916], [1.999076, 6.292481, 5.613782]]}}, {"cell": "Σ5(210) tilt boundary with one Ge", "site": "in place of one Al, 0.0 Å from site 1, with like sites only 2.54 Å apart, 10 neighbours at 2.51–3.13 Å and the next at 3.84", "energy_from_the_grain_eV": -0.427, "k_mesh": [6, 6, 3], "energy_eV": -51312.48474651155, "stress_GPa": [[1.1083, -0.0062, -0.0208], [-0.0062, 0.8931, -0.0115], [-0.0208, -0.0115, -0.1471]], "total_site_moment_bohr_magnetons": 0.0, "start_made_by": "relaxation in the learned potential PET-OMat", "start_angstrom": {"symbols": ["Al", "Al", "Al", "Al", "Al", "Al", "Al", "Al", "Al", "Al", "Al", "Al", "Ge", "Al", "Al", "Al", "Al", "Al", "Al", "Al", "Al", "Al", "Al", "Al", "Al", "Al", "Al", "Al", "Al", "Al", "Al", "Al", "Al", "Al", "Al", "Al", "Al", "Al", "Al", "Al", "Al", "Al", "Al", "Al", "Al", "Al", "Al", "Al", "Al", "Al", "Al", "Al", "Al", "Al", "Al", "Al", "Al", "Al", "Al", "Al", "Al", "Al", "Al", "Al", "Al", "Al", "Al", "Al", "Al", "Al", "Al", "Al", "Al", "Al", "Al", "Al", "Al", "Al", "Al", "Al", "Al", "Al", "Al", "Al", "Al", "Al", "Al", "Al"], "cell": [[7.9864, 0.0, 0.0], [0.0, 8.929067, 0.0], [1.963323, -0.967316, 20.647925]], "positions": [[3.969274, 7.977988, 16.273018], [3.970773, 5.317299, 16.945969], [1.98656, 7.072851, 17.940522], [1.9841, 4.421905, 18.906044], [3.96845, 6.189154, 19.740074], [9.959131, -0.947956, 20.656907], [2.004262, 1.812024, 0.915418], [4.000452, 3.581496, 1.775556], [3.997761, 0.929178, 2.718174], [2.000864, 2.693567, 3.657342], [1.999416, 0.02357, 4.34887], [1.883463, 6.108841, 15.087739], [3.985209, 8.115903, 13.773015], [1.971933, 0.882948, 13.096498], [1.99769, 7.10519, 12.172411], [3.986268, 0.027372, 11.173885], [7.980653, 6.242763, 10.336027], [1.990252, 8.011871, 9.47814], [3.989682, 0.917793, 8.516105], [3.990476, 7.14017, 7.603658], [1.992972, 0.004259, 6.891873], [3.993931, 1.835258, 5.617191], [5.988504, 3.506705, 16.343663], [5.948685, 0.837349, 17.002521], [3.969354, 2.623191, 17.965162], [3.969278, -0.043029, 18.887575], [5.963373, 1.718203, 19.754913], [3.968267, 3.517503, 20.668048], [4.000646, 6.280227, 0.920045], [5.996927, 8.047679, 1.776067], [5.994479, 5.393731, 2.721839], [3.996744, 7.158503, 3.656556], [3.99465, 4.490068, 4.354193], [3.970973, 1.832991, 15.095017], [5.99118, 3.530418, 13.793916], [3.981696, 5.364157, 13.194043], [3.984007, 2.640185, 12.168092], [5.966634, 4.468934, 11.217586], [1.988193, 1.778473, 10.336558], [3.988888, 3.550048, 9.483475], [5.982399, 5.374881, 8.544334], [5.988909, 2.679842, 7.582305], [3.990937, 4.474869, 6.899493], [5.988712, 6.295745, 5.62059], [7.961098, 7.972706, 16.335462], [7.964069, 5.296671, 17.071466], [5.950023, 7.072929, 17.939093], [5.954896, 4.422488, 18.905552], [7.961605, 6.191234, 19.761055], [5.963408, -0.948064, 20.656148], [5.997696, 1.815114, 0.920483], [7.992965, 3.580237, 1.774915], [7.992837, 0.928955, 2.719837], [5.99305, 2.69465, 3.658989], [5.992099, 0.025854, 4.349829], [6.062378, 6.107464, 15.084348], [7.977273, 7.996509, 13.79299], [5.993084, 0.8808, 13.095839], [5.973308, 7.104357, 12.170924], [7.979421, -0.000998, 11.20532], [3.987338, 6.252236, 10.384716], [5.987357, 8.011398, 9.477565], [7.982574, 0.909053, 8.531053], [7.983989, 7.141369, 7.582282], [5.98818, 0.003733, 6.891918], [7.987467, 1.833437, 5.622018], [1.953016, 3.50559, 16.343753], [1.990982, 0.83607, 17.002008], [7.962262, 2.584933, 17.971377], [7.961923, -0.05412, 18.89875], [1.974114, 1.718132, 19.754043], [7.961333, 3.518614, 20.660965], [7.993724, 6.279889, 0.920825], [2.003246, 8.044806, 1.769779], [2.001874, 5.394245, 2.721186], [7.989982, 7.158122, 3.658734], [7.989507, 4.488424, 4.351459], [7.965872, 1.686382, 15.065808], [1.972307, 3.534016, 13.793987], [7.974682, 5.325797, 13.058728], [7.977591, 2.648657, 12.126225], [2.004628, 4.469637, 11.216875], [5.985659, 1.778438, 10.335904], [7.981912, 3.553287, 9.471832], [1.996968, 5.375027, 8.543709], [1.992648, 2.680091, 7.583089], [7.983571, 4.476731, 6.894786], [1.999588, 6.296264, 5.621376]]}, "relaxed_by_dft_angstrom": {"symbols": ["Al", "Al", "Al", "Al", "Al", "Al", "Al", "Al", "Al", "Al", "Al", "Al", "Ge", "Al", "Al", "Al", "Al", "Al", "Al", "Al", "Al", "Al", "Al", "Al", "Al", "Al", "Al", "Al", "Al", "Al", "Al", "Al", "Al", "Al", "Al", "Al", "Al", "Al", "Al", "Al", "Al", "Al", "Al", "Al", "Al", "Al", "Al", "Al", "Al", "Al", "Al", "Al", "Al", "Al", "Al", "Al", "Al", "Al", "Al", "Al", "Al", "Al", "Al", "Al", "Al", "Al", "Al", "Al", "Al", "Al", "Al", "Al", "Al", "Al", "Al", "Al", "Al", "Al", "Al", "Al", "Al", "Al", "Al", "Al", "Al", "Al", "Al", "Al"], "cell": [[7.9864, 0.0, 0.0], [0.0, 8.929067, 0.0], [1.963323, -0.967316, 20.647925]], "positions": [[3.970401, 7.995617, 16.271815], [3.971083, 5.323454, 16.988862], [1.984882, 7.079171, 17.944348], [1.976063, 4.427211, 18.907698], [3.967598, 6.193402, 19.747146], [9.957707, -0.948784, 20.6587], [2.002556, 1.808965, 0.916941], [3.997901, 3.576753, 1.775013], [3.998892, 0.92805, 2.716594], [2.003291, 2.69579, 3.65579], [2.003271, 0.028217, 4.34764], [1.903234, 6.104156, 15.093785], [3.984052, 8.020502, 13.757945], [1.989812, 0.882685, 13.091123], [1.981276, 7.115259, 12.153064], [3.985587, 0.031446, 11.181211], [7.979908, 6.24589, 10.343576], [1.991071, 8.012485, 9.486037], [3.987884, 0.906816, 8.519472], [3.989436, 7.135862, 7.605782], [1.992636, 0.00093, 6.892955], [3.995068, 1.840726, 5.623321], [5.978026, 3.503857, 16.342857], [5.960751, 0.838091, 17.014617], [3.969011, 2.624108, 17.967474], [3.968298, -0.038859, 18.892886], [5.963987, 1.724251, 19.758617], [3.966704, 3.518306, 20.664542], [3.999035, 6.276597, 0.918773], [5.995719, 8.042266, 1.776504], [5.995113, 5.393768, 2.719693], [3.999225, 7.16082, 3.654611], [3.998064, 4.49553, 4.355053], [3.974821, 1.77603, 15.090091], [5.984747, 3.536715, 13.792259], [3.984521, 5.345815, 13.114343], [3.985079, 2.655583, 12.154264], [5.978826, 4.480331, 11.213166], [1.988552, 1.779971, 10.340636], [3.986509, 3.544362, 9.486222], [5.982907, 5.369372, 8.540644], [5.986796, 2.673192, 7.595841], [3.98926, 4.471533, 6.903802], [5.99283, 6.306211, 5.624597], [7.963746, 7.963361, 16.329482], [7.963563, 5.294158, 17.067105], [5.953112, 7.079387, 17.944677], [5.960263, 4.426887, 18.907461], [7.960423, 6.193251, 19.759728], [5.962377, -0.947629, 20.659168], [5.996152, 1.808218, 0.918861], [7.993244, 3.576553, 1.775328], [7.993494, 0.928034, 2.717135], [5.99343, 2.697037, 3.652996], [5.99489, 0.033737, 4.349523], [6.046709, 6.105951, 15.092886], [7.976871, 8.016558, 13.784625], [5.976709, 0.881682, 13.089889], [5.989112, 7.115105, 12.15205], [7.979273, 0.019098, 11.198539], [3.986319, 6.249189, 10.355016], [5.983344, 8.012514, 9.486336], [7.981399, 0.904425, 8.529157], [7.982296, 7.138635, 7.600305], [5.985715, 0.001721, 6.893708], [7.987689, 1.84209, 5.618857], [1.963105, 3.503704, 16.343097], [1.981385, 0.838262, 17.014756], [7.961959, 2.596792, 17.968995], [7.961188, -0.046653, 18.896766], [1.97097, 1.723367, 19.75878], [7.960094, 3.516591, 20.665001], [7.993303, 6.276357, 0.920124], [2.002819, 8.040933, 1.77154], [2.003797, 5.393521, 2.720304], [7.990608, 7.161391, 3.654367], [7.992676, 4.49465, 4.351477], [7.969438, 1.691792, 15.057661], [1.98291, 3.537578, 13.792031], [7.976377, 5.341117, 13.073861], [7.978516, 2.65109, 12.143895], [1.991992, 4.481669, 11.214706], [5.984385, 1.779677, 10.340215], [7.980836, 3.548891, 9.479177], [1.992055, 5.370134, 8.540305], [1.99113, 2.673123, 7.594882], [7.981669, 4.475458, 6.896777], [1.996784, 6.303418, 5.625566]]}}, {"cell": "Σ5(210) tilt boundary with one Ge", "site": "in place of one Al, 0.0 Å from site 3, 11 neighbours at 2.74–2.95 Å and the next at 3.91", "energy_from_the_grain_eV": -0.282, "k_mesh": [6, 6, 3], "energy_eV": -51312.339872730976, "stress_GPa": [[1.0489, -0.0067, -0.0192], [-0.0067, 0.9665, -0.073], [-0.0192, -0.073, -0.2456]], "total_site_moment_bohr_magnetons": 0.0, "start_made_by": "relaxation in the learned potential PET-OMat", "start_angstrom": {"symbols": ["Al", "Al", "Al", "Al", "Al", "Al", "Al", "Al", "Al", "Al", "Al", "Al", "Al", "Al", "Al", "Al", "Al", "Al", "Al", "Al", "Al", "Al", "Al", "Al", "Al", "Al", "Al", "Al", "Al", "Al", "Al", "Al", "Al", "Al", "Al", "Ge", "Al", "Al", "Al", "Al", "Al", "Al", "Al", "Al", "Al", "Al", "Al", "Al", "Al", "Al", "Al", "Al", "Al", "Al", "Al", "Al", "Al", "Al", "Al", "Al", "Al", "Al", "Al", "Al", "Al", "Al", "Al", "Al", "Al", "Al", "Al", "Al", "Al", "Al", "Al", "Al", "Al", "Al", "Al", "Al", "Al", "Al", "Al", "Al", "Al", "Al", "Al", "Al"], "cell": [[7.9864, 0.0, 0.0], [0.0, 8.929067, 0.0], [1.963323, -0.967316, 20.647925]], "positions": [[3.968161, 7.985233, 16.332295], [3.969369, 5.320929, 17.012085], [1.97309, 7.089369, 17.9687], [1.976337, 4.432019, 18.907543], [3.967833, 6.199766, 19.758127], [9.957993, -0.933807, 20.666835], [2.003826, 1.825189, 0.92178], [4.000239, 3.590995, 1.777646], [3.997727, 0.937648, 2.722172], [2.000581, 2.699125, 3.658683], [1.998857, 0.028811, 4.348449], [1.934733, 6.19847, 15.098983], [3.984181, 8.040531, 13.794681], [1.977226, 0.868178, 13.090165], [1.98577, 7.098449, 12.148743], [3.986677, -0.02747, 11.202666], [7.981378, 6.228318, 10.326928], [1.992215, 7.991806, 9.465599], [3.9898, 0.891071, 8.53269], [3.991179, 7.12482, 7.585589], [1.998708, -0.005882, 6.888295], [3.994573, 1.827713, 5.617161], [5.969117, 3.532198, 16.327726], [5.963878, 0.860303, 17.019901], [3.967623, 2.623297, 17.952861], [3.968295, -0.026933, 18.902028], [5.963866, 1.736704, 19.75766], [3.967363, 3.52741, 20.666027], [4.000192, 6.289191, 0.923475], [5.996712, 8.055665, 1.779129], [5.994357, 5.401507, 2.722907], [3.996633, 7.164045, 3.658347], [3.994923, 4.494239, 4.352692], [3.974049, 1.739475, 15.055272], [5.970156, 3.543984, 13.783854], [3.983377, 5.365938, 13.193217], [3.985925, 2.610593, 12.133041], [5.987296, 4.449713, 11.200341], [1.990582, 1.751334, 10.332588], [3.989506, 3.533322, 9.480337], [5.990528, 5.35879, 8.522038], [5.985341, 2.662324, 7.584819], [3.990467, 4.454082, 6.895945], [5.987549, 6.290567, 5.616289], [7.962267, 7.997745, 16.342486], [7.962464, 5.322208, 17.055966], [5.962747, 7.088912, 17.968046], [5.960146, 4.431807, 18.907703], [7.96115, 6.201609, 19.768265], [5.962845, -0.934118, 20.666582], [5.996422, 1.825801, 0.923204], [7.992824, 3.58995, 1.775576], [7.990883, 0.937618, 2.722815], [5.992118, 2.70001, 3.65954], [5.991484, 0.029681, 4.349315], [6.009657, 6.197999, 15.096741], [7.975871, 8.000751, 13.795389], [5.990214, 0.868177, 13.088699], [5.984971, 7.098158, 12.147799], [7.980294, -0.012231, 11.199331], [3.987996, 6.216074, 10.345832], [5.986888, 7.991868, 9.465681], [7.98338, 0.890226, 8.522036], [7.984247, 7.128273, 7.566524], [5.98314, -0.005739, 6.88878], [7.988417, 1.824838, 5.616058], [1.968219, 3.532829, 16.326618], [1.974619, 0.860737, 17.019073], [7.961628, 2.619458, 17.956889], [7.961745, -0.02968, 18.908151], [1.971906, 1.736507, 19.757282], [7.960728, 3.528901, 20.663537], [7.993605, 6.288995, 0.924475], [2.002689, 8.054783, 1.775895], [2.002171, 5.401856, 2.722442], [7.989623, 7.163391, 3.661928], [7.988906, 4.49268, 4.346424], [7.966494, 1.711487, 15.060107], [1.997327, 3.543573, 13.783076], [7.976904, 5.331706, 13.08421], [7.979069, 2.628577, 12.147247], [1.986413, 4.449599, 11.200076], [5.985243, 1.751045, 10.33243], [7.982399, 3.526686, 9.469071], [1.989208, 5.358983, 8.5226], [1.997163, 2.661897, 7.584985], [7.984418, 4.452823, 6.886029], [2.001405, 6.289811, 5.616214]]}, "relaxed_by_dft_angstrom": {"symbols": ["Al", "Al", "Al", "Al", "Al", "Al", "Al", "Al", "Al", "Al", "Al", "Al", "Al", "Al", "Al", "Al", "Al", "Al", "Al", "Al", "Al", "Al", "Al", "Al", "Al", "Al", "Al", "Al", "Al", "Al", "Al", "Al", "Al", "Al", "Al", "Ge", "Al", "Al", "Al", "Al", "Al", "Al", "Al", "Al", "Al", "Al", "Al", "Al", "Al", "Al", "Al", "Al", "Al", "Al", "Al", "Al", "Al", "Al", "Al", "Al", "Al", "Al", "Al", "Al", "Al", "Al", "Al", "Al", "Al", "Al", "Al", "Al", "Al", "Al", "Al", "Al", "Al", "Al", "Al", "Al", "Al", "Al", "Al", "Al", "Al", "Al", "Al", "Al"], "cell": [[7.9864, 0.0, 0.0], [0.0, 8.929067, 0.0], [1.963323, -0.967316, 20.647925]], "positions": [[3.969385, 7.973464, 16.329756], [3.970811, 5.317411, 17.043412], [1.970756, 7.089824, 17.970232], [1.970836, 4.434327, 18.908847], [3.967255, 6.201734, 19.766508], [9.956318, -0.935905, 20.666437], [2.002249, 1.821303, 0.924391], [3.998704, 3.5895, 1.777664], [3.998818, 0.938813, 2.723159], [2.001816, 2.706066, 3.65912], [2.002349, 0.037522, 4.350489], [1.951309, 6.189627, 15.096132], [3.984022, 8.027146, 13.787979], [1.983754, 0.871264, 13.085186], [1.979638, 7.109745, 12.141369], [3.986247, -0.009677, 11.197179], [7.980141, 6.225932, 10.335684], [1.98947, 7.988675, 9.474042], [3.98835, 0.882558, 8.528541], [3.989885, 7.119093, 7.594956], [1.995418, -0.011121, 6.893542], [3.994895, 1.843262, 5.624621], [5.964623, 3.529677, 16.323893], [5.964023, 0.857158, 17.020207], [3.968554, 2.619277, 17.960555], [3.967905, -0.02955, 18.9044], [5.963737, 1.738107, 19.759072], [3.966187, 3.527021, 20.667136], [3.998362, 6.285515, 0.924824], [5.994959, 8.051696, 1.779427], [5.995604, 5.403916, 2.721305], [3.998355, 7.169095, 3.658638], [3.999065, 4.503517, 4.350249], [3.976312, 1.70989, 15.055485], [5.962659, 3.544448, 13.778363], [3.983122, 5.36321, 13.130475], [3.986034, 2.614179, 12.126949], [5.994909, 4.454317, 11.190006], [1.986035, 1.756374, 10.334005], [3.987958, 3.524225, 9.474862], [5.989454, 5.351654, 8.524237], [5.983111, 2.655533, 7.595563], [3.99002, 4.455238, 6.89539], [5.992473, 6.300658, 5.621968], [7.96348, 7.991553, 16.336538], [7.963324, 5.321842, 17.047795], [5.966223, 7.090071, 17.969801], [5.964775, 4.434255, 18.907818], [7.959805, 6.203569, 19.766902], [5.96273, -0.935377, 20.666993], [5.995831, 1.82157, 0.923419], [7.991298, 3.587643, 1.777209], [7.99225, 0.938436, 2.722978], [5.993876, 2.70564, 3.657173], [5.994599, 0.038588, 4.351052], [5.998391, 6.189546, 15.093956], [7.977852, 8.000305, 13.787958], [5.984036, 0.870761, 13.087123], [5.992081, 7.110287, 12.141336], [7.979332, -0.008359, 11.200554], [3.987161, 6.223128, 10.328721], [5.986235, 7.988752, 9.473396], [7.981785, 0.884371, 8.526743], [7.982759, 7.120849, 7.586387], [5.984006, -0.010532, 6.893909], [7.988278, 1.834186, 5.619103], [1.976024, 3.529276, 16.324749], [1.976936, 0.857253, 17.020434], [7.96177, 2.621534, 17.949867], [7.960757, -0.024404, 18.907074], [1.970384, 1.738204, 19.75919], [7.959603, 3.526576, 20.663928], [7.992713, 6.286001, 0.926027], [2.001876, 8.051777, 1.779371], [2.001979, 5.403546, 2.724275], [7.990517, 7.169839, 3.660844], [7.990875, 4.503175, 4.349001], [7.969781, 1.712692, 15.045608], [2.005372, 3.54554, 13.778725], [7.976628, 5.332026, 13.093646], [7.978693, 2.634506, 12.153218], [1.977265, 4.454242, 11.190095], [5.988201, 1.756359, 10.334982], [7.981277, 3.523326, 9.472843], [1.987464, 5.3517, 8.523246], [1.996095, 2.655806, 7.594824], [7.982542, 4.449453, 6.890866], [1.997751, 6.300058, 5.621504]]}}, {"cell": "Σ5(210) tilt boundary with one Ge", "site": "in place of one Al, 0.2 Å from site 2, 12 neighbours at 2.82–3.15 Å and the next at 4.00", "energy_from_the_grain_eV": -0.278, "k_mesh": [6, 6, 3], "energy_eV": -51312.33330588414, "stress_GPa": [[1.0586, -0.0064, -0.0174], [-0.0064, 0.851, -0.0092], [-0.0174, -0.0092, -0.379]], "total_site_moment_bohr_magnetons": 0.0, "start_made_by": "relaxation in the learned potential PET-OMat", "start_angstrom": {"symbols": ["Al", "Al", "Al", "Al", "Al", "Al", "Al", "Al", "Al", "Al", "Al", "Al", "Al", "Al", "Al", "Al", "Al", "Al", "Al", "Al", "Al", "Al", "Al", "Al", "Al", "Al", "Al", "Al", "Al", "Al", "Al", "Al", "Al", "Al", "Al", "Al", "Al", "Al", "Al", "Al", "Al", "Al", "Al", "Ge", "Al", "Al", "Al", "Al", "Al", "Al", "Al", "Al", "Al", "Al", "Al", "Al", "Al", "Al", "Al", "Al", "Al", "Al", "Al", "Al", "Al", "Al", "Al", "Al", "Al", "Al", "Al", "Al", "Al", "Al", "Al", "Al", "Al", "Al", "Al", "Al", "Al", "Al", "Al", "Al", "Al", "Al", "Al", "Al"], "cell": [[7.9864, 0.0, 0.0], [0.0, 8.929067, 0.0], [1.963323, -0.967316, 20.647925]], "positions": [[3.966869, 7.973854, 16.331982], [3.968617, 5.30284, 17.014849], [1.969961, 7.067605, 17.956945], [1.970735, 4.417202, 18.898556], [3.966652, 6.185809, 19.749105], [9.953693, -0.948676, 20.661233], [2.002658, 1.811662, 0.916381], [3.992152, 3.579092, 1.769215], [3.993547, 0.928778, 2.719565], [1.999317, 2.683822, 3.658002], [1.998389, 0.008283, 4.350965], [1.976438, 6.17882, 15.067442], [3.987053, 8.01409, 13.790923], [1.987746, 0.877874, 13.099135], [1.990171, 7.111774, 12.16038], [3.990377, 0.007078, 11.208089], [7.981629, 6.240296, 10.353051], [1.994132, 8.007337, 9.4878], [3.98676, 0.907202, 8.536733], [3.99557, 7.136878, 7.605796], [1.995425, -0.012437, 6.896098], [3.993142, 1.834227, 5.621682], [5.96404, 3.508691, 16.332318], [5.964809, 0.838003, 17.018877], [3.96652, 2.60172, 17.955739], [3.966905, -0.04798, 18.900765], [5.962915, 1.718696, 19.753396], [3.966108, 3.515332, 20.654267], [3.999244, 6.276996, 0.910151], [5.995331, 8.045952, 1.781536], [5.993945, 5.3827, 2.692163], [3.999486, 7.155322, 3.639918], [3.984943, 4.488726, 4.347682], [3.973227, 1.713402, 15.064183], [5.981347, 3.546207, 13.793149], [3.985496, 5.342421, 13.101517], [3.986148, 2.645467, 12.155484], [5.984451, 4.467483, 11.215401], [1.993057, 1.775405, 10.347684], [3.984358, 3.544386, 9.484061], [5.987502, 5.36165, 8.559571], [5.989569, 2.700308, 7.599396], [3.980428, 4.467573, 6.900569], [5.992517, 6.423894, 5.619765], [7.960781, 7.972838, 16.332463], [7.961423, 5.303041, 17.019654], [5.963299, 7.06706, 17.95643], [5.963732, 4.416828, 18.898827], [7.959975, 6.186018, 19.756549], [5.964986, -0.948933, 20.660764], [5.995626, 1.812713, 0.920589], [7.999185, 3.579398, 1.769096], [7.993595, 0.928972, 2.720052], [5.992152, 2.717578, 3.648045], [5.990635, 0.067907, 4.346101], [5.970666, 6.177153, 15.06465], [7.975318, 8.014142, 13.791357], [5.980746, 0.877911, 13.094212], [5.983047, 7.111767, 12.150661], [7.978672, 0.006778, 11.207639], [3.989816, 6.240631, 10.353128], [5.987289, 8.010071, 9.469536], [7.989032, 0.9082, 8.537107], [7.982032, 7.137081, 7.606309], [5.988688, 0.05213, 6.903497], [7.990694, 1.834693, 5.621105], [1.970461, 3.509304, 16.331962], [1.971395, 0.838634, 17.018097], [7.960343, 2.600479, 17.954535], [7.960824, -0.047933, 18.902032], [1.970637, 1.718733, 19.753897], [7.959817, 3.51115, 20.652812], [7.992496, 6.277272, 0.910682], [2.001998, 8.043993, 1.765731], [2.001018, 5.390935, 2.712813], [7.985858, 7.155163, 3.640474], [7.99694, 4.487576, 4.346931], [7.965687, 1.711421, 15.063934], [1.987477, 3.548606, 13.791965], [7.976449, 5.342742, 13.101071], [7.980604, 2.645016, 12.154346], [1.991683, 4.472343, 11.215537], [5.985522, 1.776462, 10.343632], [7.99026, 3.54465, 9.484378], [1.994987, 5.368972, 8.544046], [1.99599, 2.664125, 7.589225], [7.997296, 4.468149, 6.899973], [1.99799, 6.287757, 5.620062]]}, "relaxed_by_dft_angstrom": {"symbols": ["Al", "Al", "Al", "Al", "Al", "Al", "Al", "Al", "Al", "Al", "Al", "Al", "Al", "Al", "Al", "Al", "Al", "Al", "Al", "Al", "Al", "Al", "Al", "Al", "Al", "Al", "Al", "Al", "Al", "Al", "Al", "Al", "Al", "Al", "Al", "Al", "Al", "Al", "Al", "Al", "Al", "Al", "Al", "Ge", "Al", "Al", "Al", "Al", "Al", "Al", "Al", "Al", "Al", "Al", "Al", "Al", "Al", "Al", "Al", "Al", "Al", "Al", "Al", "Al", "Al", "Al", "Al", "Al", "Al", "Al", "Al", "Al", "Al", "Al", "Al", "Al", "Al", "Al", "Al", "Al", "Al", "Al", "Al", "Al", "Al", "Al", "Al", "Al"], "cell": [[7.9864, 0.0, 0.0], [0.0, 8.929067, 0.0], [1.963323, -0.967316, 20.647925]], "positions": [[3.968615, 7.96814, 16.331783], [3.969798, 5.300729, 17.020677], [1.970788, 7.069056, 17.95791], [1.969755, 4.421404, 18.902286], [3.966318, 6.190009, 19.75074], [9.954187, -0.951131, 20.661692], [2.001451, 1.806508, 0.915446], [3.992372, 3.575238, 1.766876], [3.995081, 0.927789, 2.716193], [2.001176, 2.686883, 3.647915], [2.001403, 0.016444, 4.350504], [1.9788, 6.166569, 15.062334], [3.987957, 8.013323, 13.78952], [1.988445, 0.881619, 13.091431], [1.990273, 7.116852, 12.161201], [3.988059, 0.008618, 11.205476], [7.981235, 6.239327, 10.352946], [1.991801, 8.001923, 9.488695], [3.986535, 0.899792, 8.534732], [3.992978, 7.129441, 7.606183], [1.993376, -0.013003, 6.895617], [3.991511, 1.854878, 5.620757], [5.966214, 3.501676, 16.33112], [5.966007, 0.834971, 17.022527], [3.968305, 2.602835, 17.957921], [3.967059, -0.043784, 18.902103], [5.963186, 1.72126, 19.75636], [3.965718, 3.513204, 20.652676], [3.997832, 6.273645, 0.91161], [5.99464, 8.042819, 1.777583], [5.995197, 5.384003, 2.694151], [3.999054, 7.159572, 3.643307], [3.980652, 4.490367, 4.346238], [3.977005, 1.702836, 15.061842], [5.982467, 3.546145, 13.789196], [3.98561, 5.345247, 13.092964], [3.987219, 2.64756, 12.15421], [5.983107, 4.473638, 11.209304], [1.99119, 1.77178, 10.349599], [3.9827, 3.539075, 9.489894], [5.985371, 5.355297, 8.555666], [5.986702, 2.692912, 7.60537], [3.969546, 4.462155, 6.903242], [5.993165, 6.47818, 5.610152], [7.963396, 7.969887, 16.331433], [7.962652, 5.302999, 17.02328], [5.964424, 7.069144, 17.957954], [5.963695, 4.420902, 18.901308], [7.95884, 6.187613, 19.756105], [5.962925, -0.950585, 20.662421], [5.994828, 1.809093, 0.920942], [7.996055, 3.575138, 1.767199], [7.994584, 0.927915, 2.716517], [5.993688, 2.72226, 3.64747], [5.994365, 0.08067, 4.34373], [5.974136, 6.16731, 15.061371], [7.976539, 8.012829, 13.789099], [5.981946, 0.879797, 13.084995], [5.983345, 7.114004, 12.1518], [7.979352, 0.008844, 11.206158], [3.987584, 6.239599, 10.352706], [5.985137, 8.006187, 9.476988], [7.984651, 0.899151, 8.535453], [7.98073, 7.130277, 7.606436], [5.98666, 0.053693, 6.90094], [7.991646, 1.854525, 5.621815], [1.972092, 3.502727, 16.333957], [1.973476, 0.836032, 17.023762], [7.959866, 2.602661, 17.959118], [7.959842, -0.045531, 18.90485], [1.968739, 1.721375, 19.756469], [7.958731, 3.513502, 20.660342], [7.991827, 6.273685, 0.911942], [2.001008, 8.037522, 1.767661], [2.002027, 5.389564, 2.698504], [7.989369, 7.159783, 3.644292], [8.009, 4.490232, 4.345322], [7.968816, 1.700735, 15.062135], [1.988709, 3.546221, 13.792504], [7.977444, 5.345269, 13.092507], [7.979598, 2.648248, 12.153985], [1.990368, 4.474611, 11.217844], [5.98435, 1.774991, 10.341684], [7.987476, 3.539175, 9.489715], [1.992013, 5.36137, 8.556847], [1.9929, 2.659314, 7.605692], [8.002942, 4.462391, 6.90229], [1.998871, 6.294365, 5.621937]]}}, {"cell": "Σ5(210) tilt boundary with one Ge", "site": "interstitial, 9 neighbours at 2.50–2.89 Å and the next at 3.36", "energy_from_the_grain_eV": -0.229, "k_mesh": [6, 6, 3], "energy_eV": -51852.63602869478, "stress_GPa": [[0.3081, 0.0043, -0.0231], [0.0043, 0.2809, -0.0682], [-0.0231, -0.0682, -1.3244]], "total_site_moment_bohr_magnetons": 0.0, "start_made_by": "relaxation in the learned potential PET-OMat", "start_angstrom": {"symbols": ["Al", "Al", "Al", "Al", "Al", "Al", "Al", "Al", "Al", "Al", "Al", "Al", "Al", "Al", "Al", "Al", "Al", "Al", "Al", "Al", "Al", "Al", "Al", "Al", "Al", "Al", "Al", "Al", "Al", "Al", "Al", "Al", "Al", "Al", "Al", "Al", "Al", "Al", "Al", "Al", "Al", "Al", "Al", "Al", "Al", "Al", "Al", "Al", "Al", "Al", "Al", "Al", "Al", "Al", "Al", "Al", "Al", "Al", "Al", "Al", "Al", "Al", "Al", "Al", "Al", "Al", "Al", "Al", "Al", "Al", "Al", "Al", "Al", "Al", "Al", "Al", "Al", "Al", "Al", "Al", "Al", "Al", "Al", "Al", "Al", "Al", "Al", "Al", "Ge"], "cell": [[7.9864, 0.0, 0.0], [0.0, 8.929067, 0.0], [1.963323, -0.967316, 20.647925]], "positions": [[3.963355, 7.982034, 16.340554], [3.966555, 5.306083, 17.004021], [1.969137, 7.071265, 17.947498], [1.970758, 4.41582, 18.858993], [3.971902, 6.188619, 19.725412], [9.956107, -0.944934, 20.639325], [1.978452, 1.827038, 0.880161], [3.999084, 3.595623, 1.724698], [3.994984, 0.97532, 2.552037], [1.969034, 2.686901, 3.638886], [2.196217, 0.04779, 4.312695], [1.981399, 6.187736, 15.073473], [3.981278, 8.016456, 13.815271], [1.985652, 0.88249, 13.123801], [1.993724, 7.118032, 12.182293], [3.985488, 0.012964, 11.27309], [7.979939, 6.218621, 10.465085], [1.996667, 8.024582, 9.509831], [3.990471, 0.969833, 8.697082], [3.99065, 7.07912, 7.64048], [2.192505, 0.04232, 6.93768], [3.994947, 1.846735, 5.622865], [5.965706, 3.517444, 16.332105], [5.967001, 0.84211, 16.997157], [3.968361, 2.604427, 17.939543], [3.966445, -0.042818, 18.886354], [5.96428, 1.720615, 19.717905], [3.974191, 3.513287, 20.626634], [3.999668, 6.287106, 0.887477], [5.995874, 8.051034, 1.744524], [5.985239, 5.374033, 2.684399], [3.996684, 7.084705, 3.601849], [3.994217, 4.411017, 4.333606], [3.971201, 1.720891, 15.074935], [5.97681, 3.556688, 13.803787], [3.98169, 5.350463, 13.120304], [3.985478, 2.648773, 12.189942], [5.971865, 4.474519, 11.24105], [1.971104, 1.793547, 10.390034], [3.989138, 3.568791, 9.527651], [5.976482, 5.360124, 8.573841], [6.020974, 2.679187, 7.611418], [3.990723, 4.40293, 6.914677], [5.865514, 6.176776, 5.624747], [7.967309, 7.982753, 16.328703], [7.966076, 5.307325, 16.995536], [5.966738, 7.065287, 17.924751], [5.965628, 4.423916, 18.882479], [7.956415, 6.187837, 19.724249], [5.963764, -0.952809, 20.59467], [6.020453, 1.825532, 0.877713], [7.992427, 3.591665, 1.757879], [7.989469, 0.92645, 2.717168], [6.020957, 2.686174, 3.634058], [5.785716, 0.050494, 4.312381], [5.964045, 6.192949, 15.068599], [7.975601, 8.026103, 13.798359], [5.978026, 0.88237, 13.127031], [5.97421, 7.119523, 12.182321], [7.978777, 0.016177, 11.231518], [3.987063, 6.25839, 10.377179], [5.97949, 8.023968, 9.510683], [7.982901, 0.913801, 8.549456], [7.981836, 7.107426, 7.838701], [5.789723, 0.040412, 6.937638], [7.986658, 2.041226, 5.622253], [1.972456, 3.508521, 16.321248], [1.971513, 0.843948, 17.007053], [7.961257, 2.60579, 17.93917], [7.962709, -0.043672, 18.881462], [1.970259, 1.729509, 19.725209], [7.952894, 3.512986, 20.627153], [7.99314, 6.250627, 0.809587], [2.001709, 8.051517, 1.74371], [2.009314, 5.373114, 2.684936], [7.990786, 7.115147, 3.41879], [7.986218, 4.55813, 4.343923], [7.966355, 1.724936, 15.068874], [1.986489, 3.556093, 13.79669], [7.974083, 5.345073, 13.151861], [7.976136, 2.656169, 12.181535], [1.999741, 4.474568, 11.237525], [6.003557, 1.793227, 10.39077], [7.981978, 3.563488, 9.499171], [2.00304, 5.362043, 8.571854], [1.962435, 2.679046, 7.61247], [7.985272, 4.551514, 6.906153], [2.122376, 6.178328, 5.617371], [7.983869, 8.285377, 5.630214]]}, "relaxed_by_dft_angstrom": {"symbols": ["Al", "Al", "Al", "Al", "Al", "Al", "Al", "Al", "Al", "Al", "Al", "Al", "Al", "Al", "Al", "Al", "Al", "Al", "Al", "Al", "Al", "Al", "Al", "Al", "Al", "Al", "Al", "Al", "Al", "Al", "Al", "Al", "Al", "Al", "Al", "Al", "Al", "Al", "Al", "Al", "Al", "Al", "Al", "Al", "Al", "Al", "Al", "Al", "Al", "Al", "Al", "Al", "Al", "Al", "Al", "Al", "Al", "Al", "Al", "Al", "Al", "Al", "Al", "Al", "Al", "Al", "Al", "Al", "Al", "Al", "Al", "Al", "Al", "Al", "Al", "Al", "Al", "Al", "Al", "Al", "Al", "Al", "Al", "Al", "Al", "Al", "Al", "Al", "Ge"], "cell": [[7.9864, 0.0, 0.0], [0.0, 8.929067, 0.0], [1.963323, -0.967316, 20.647925]], "positions": [[3.969481, 7.972889, 16.336606], [3.969651, 5.302345, 16.999057], [1.97086, 7.073083, 17.941401], [1.971204, 4.422594, 18.862136], [3.974501, 6.193918, 19.715718], [9.954783, -0.942563, 20.627524], [1.990154, 1.816303, 0.883735], [3.998798, 3.580908, 1.73369], [3.997879, 0.963165, 2.609863], [1.976909, 2.696474, 3.630258], [2.144555, 0.057841, 4.309508], [1.980805, 6.183337, 15.068229], [3.984564, 8.022224, 13.810564], [1.985228, 0.884367, 13.112789], [1.997573, 7.120284, 12.197904], [3.985174, 0.018469, 11.254756], [7.977627, 6.230753, 10.463571], [2.000234, 8.024397, 9.53427], [3.987977, 0.942495, 8.644048], [3.987203, 7.104242, 7.673958], [2.142482, 0.038356, 6.941485], [3.995236, 1.839196, 5.630162], [5.967114, 3.51227, 16.332544], [5.967029, 0.838949, 17.005787], [3.966966, 2.605402, 17.940775], [3.965145, -0.034292, 18.884779], [5.963581, 1.724488, 19.722589], [3.967758, 3.510537, 20.627913], [3.99924, 6.275525, 0.884793], [5.981341, 8.052579, 1.724978], [5.981946, 5.37607, 2.679393], [3.995046, 7.123944, 3.586703], [3.997572, 4.441417, 4.336362], [3.976384, 1.707487, 15.063119], [5.975215, 3.550997, 13.801035], [3.984063, 5.350539, 13.119339], [3.985768, 2.652929, 12.182911], [5.976254, 4.474645, 11.240833], [1.978043, 1.790708, 10.384286], [3.986848, 3.553756, 9.52148], [5.970595, 5.360016, 8.576534], [6.008793, 2.677715, 7.6243], [3.988062, 4.426379, 6.911866], [5.87644, 6.231895, 5.627541], [7.963604, 7.97513, 16.32936], [7.963366, 5.304543, 16.999195], [5.965493, 7.0711, 17.934641], [5.964175, 4.425573, 18.883916], [7.951393, 6.19261, 19.715045], [5.963416, -0.945285, 20.61867], [6.006826, 1.817022, 0.883686], [7.990443, 3.582143, 1.753407], [7.991024, 0.926149, 2.688486], [6.016314, 2.695275, 3.631953], [5.84966, 0.056298, 4.309063], [5.970258, 6.185803, 15.066347], [7.977517, 8.019869, 13.797707], [5.982466, 0.885095, 13.113238], [5.971916, 7.117216, 12.198841], [7.977396, 0.028021, 11.238997], [3.986197, 6.250021, 10.384647], [5.972252, 8.023914, 9.535785], [7.980355, 0.90917, 8.563065], [7.97857, 7.100678, 7.872033], [5.839306, 0.034405, 6.943332], [7.98637, 2.01905, 5.619411], [1.972174, 3.502411, 16.320418], [1.974369, 0.839634, 17.001791], [7.962203, 2.604815, 17.9402], [7.963107, -0.035917, 18.882051], [1.970176, 1.731653, 19.723955], [7.95693, 3.510166, 20.626982], [7.991059, 6.255958, 0.808978], [2.013702, 8.052802, 1.724906], [2.012643, 5.375879, 2.678005], [7.990382, 7.113812, 3.381176], [7.989559, 4.553662, 4.341763], [7.969101, 1.71183, 15.062034], [1.992617, 3.54985, 13.795331], [7.975967, 5.344973, 13.139029], [7.977074, 2.658944, 12.184361], [1.993841, 4.477233, 11.240081], [5.994201, 1.78947, 10.380974], [7.978842, 3.557714, 9.505555], [2.002192, 5.361505, 8.576144], [1.968514, 2.678753, 7.628809], [7.981544, 4.539738, 6.912857], [2.109339, 6.228901, 5.624678], [7.987885, 8.211934, 5.627233]]}}, {"cell": "clean Σ9(221) tilt boundary", "dft_version": "0.2.0", "k_mesh": [6, 6, 2], "energy_eV": -51873.95274300951, "stress_GPa": [[0.6653, -0.0, -0.0], [-0.0, 0.4298, -0.0756], [-0.0, -0.0756, -0.1205]], "total_site_moment_bohr_magnetons": 0.0, "start_made_by": "relaxation in the learned potential PET-OMat", "start_angstrom": {"symbols": ["Al", "Al", "Al", "Al", "Al", "Al", "Al", "Al", "Al", "Al", "Al", "Al", "Al", "Al", "Al", "Al", "Al", "Al", "Al", "Al", "Al", "Al", "Al", "Al", "Al", "Al", "Al", "Al", "Al", "Al", "Al", "Al", "Al", "Al", "Al", "Al", "Al", "Al", "Al", "Al", "Al", "Al", "Al", "Al", "Al", "Al", "Al", "Al", "Al", "Al", "Al", "Al", "Al", "Al", "Al", "Al", "Al", "Al", "Al", "Al", "Al", "Al", "Al", "Al", "Al", "Al", "Al", "Al", "Al", "Al", "Al", "Al", "Al", "Al", "Al", "Al", "Al", "Al", "Al", "Al", "Al", "Al", "Al", "Al", "Al", "Al", "Al", "Al", "Al", "Al", "Al", "Al", "Al", "Al", "Al", "Al"], "cell": [[8.470856, 0.0, 0.0], [0.0, 8.470856, 0.0], [-0.0, -1.976533, 22.169873]], "positions": [[0.696981, 6.234235, 17.330133], [2.10879, 0.186205, 16.924385], [0.696981, 1.96728, 18.621892], [2.10879, 4.391044, 18.980704], [0.696981, -1.683618, 19.920353], [2.10879, 0.587889, 20.543976], [0.696981, 2.988031, 21.191383], [2.10879, 5.304702, 21.759375], [0.696981, 1.185464, 0.437215], [2.10879, 3.502134, 1.005208], [0.696981, 5.902277, 1.652615], [2.10879, 8.173784, 2.276238], [0.696981, 2.099122, 3.215887], [2.10879, 4.522885, 3.574698], [0.696981, 6.30396, 5.272205], [2.10879, 0.255931, 4.866457], [0.696981, 2.575184, 16.034259], [2.10879, 4.859469, 15.412936], [0.696981, -1.197228, 14.764753], [2.10879, 1.113983, 14.130154], [0.696981, 3.473735, 13.374828], [2.10879, 5.840253, 12.779496], [0.696981, -0.286709, 12.099228], [2.10879, 2.048191, 11.437266], [0.696981, 4.441974, 10.759324], [2.10879, 6.776875, 10.097363], [0.696981, 0.649913, 9.417095], [2.10879, 3.016431, 8.821762], [0.696981, 5.376183, 8.066436], [2.10879, 7.687393, 7.431838], [0.696981, 1.630697, 6.783655], [2.10879, 3.914982, 6.162332], [3.5206, 6.234235, 17.330133], [4.932409, 0.186205, 16.924385], [3.5206, 1.96728, 18.621892], [4.932409, 4.391044, 18.980704], [3.5206, -1.683618, 19.920353], [4.932409, 0.587889, 20.543976], [3.5206, 2.988031, 21.191383], [4.932409, 5.304702, 21.759375], [3.5206, 1.185464, 0.437215], [4.932409, 3.502134, 1.005208], [3.5206, 5.902277, 1.652615], [4.932409, 8.173784, 2.276238], [3.5206, 2.099122, 3.215887], [4.932409, 4.522885, 3.574698], [3.5206, 6.30396, 5.272205], [4.932409, 0.255931, 4.866457], [3.5206, 2.575184, 16.034259], [4.932409, 4.859469, 15.412936], [3.5206, -1.197228, 14.764753], [4.932409, 1.113983, 14.130154], [3.5206, 3.473735, 13.374828], [4.932409, 5.840253, 12.779496], [3.5206, -0.286709, 12.099228], [4.932409, 2.048191, 11.437266], [3.5206, 4.441974, 10.759324], [4.932409, 6.776875, 10.097363], [3.5206, 0.649913, 9.417095], [4.932409, 3.016431, 8.821762], [3.5206, 5.376183, 8.066436], [4.932409, 7.687393, 7.431838], [3.5206, 1.630697, 6.783655], [4.932409, 3.914982, 6.162332], [6.344218, 6.234235, 17.330133], [7.756028, 0.186205, 16.924385], [6.344218, 1.96728, 18.621892], [7.756028, 4.391044, 18.980704], [6.344218, -1.683618, 19.920353], [7.756028, 0.587889, 20.543976], [6.344218, 2.988031, 21.191383], [7.756028, 5.304702, 21.759375], [6.344218, 1.185464, 0.437215], [7.756028, 3.502134, 1.005208], [6.344218, 5.902277, 1.652615], [7.756028, 8.173784, 2.276238], [6.344218, 2.099122, 3.215887], [7.756028, 4.522885, 3.574698], [6.344218, 6.30396, 5.272205], [7.756028, 0.255931, 4.866457], [6.344218, 2.575184, 16.034259], [7.756028, 4.859469, 15.412936], [6.344218, -1.197228, 14.764753], [7.756028, 1.113983, 14.130154], [6.344218, 3.473735, 13.374828], [7.756028, 5.840253, 12.779496], [6.344218, -0.286709, 12.099228], [7.756028, 2.048191, 11.437266], [6.344218, 4.441974, 10.759324], [7.756028, 6.776875, 10.097363], [6.344218, 0.649913, 9.417095], [7.756028, 3.016431, 8.821762], [6.344218, 5.376183, 8.066436], [7.756028, 7.687393, 7.431838], [6.344218, 1.630697, 6.783655], [7.756028, 3.914982, 6.162332]]}, "relaxed_by_dft_angstrom": {"symbols": ["Al", "Al", "Al", "Al", "Al", "Al", "Al", "Al", "Al", "Al", "Al", "Al", "Al", "Al", "Al", "Al", "Al", "Al", "Al", "Al", "Al", "Al", "Al", "Al", "Al", "Al", "Al", "Al", "Al", "Al", "Al", "Al", "Al", "Al", "Al", "Al", "Al", "Al", "Al", "Al", "Al", "Al", "Al", "Al", "Al", "Al", "Al", "Al", "Al", "Al", "Al", "Al", "Al", "Al", "Al", "Al", "Al", "Al", "Al", "Al", "Al", "Al", "Al", "Al", "Al", "Al", "Al", "Al", "Al", "Al", "Al", "Al", "Al", "Al", "Al", "Al", "Al", "Al", "Al", "Al", "Al", "Al", "Al", "Al", "Al", "Al", "Al", "Al", "Al", "Al", "Al", "Al", "Al", "Al", "Al", "Al"], "cell": [[8.470856, 0.0, 0.0], [0.0, 8.470856, 0.0], [0.0, -1.976533, 22.169873]], "positions": [[0.696981, 6.229001, 17.336479], [2.10879, 0.177222, 16.872557], [0.696981, 1.940327, 18.605692], [2.10879, 4.371226, 19.00581], [0.696981, -1.684727, 19.921226], [2.10879, 0.599334, 20.554629], [0.696981, 2.985345, 21.175423], [2.10879, 5.308832, 21.767718], [0.696981, 1.181334, 0.428872], [2.10879, 3.50482, 1.021167], [0.696981, 5.890831, 1.641961], [2.10879, 8.174893, 2.275364], [0.696981, 2.118939, 3.190781], [2.10879, 4.549839, 3.590899], [0.696981, 6.312944, 5.324033], [2.10879, 0.261165, 4.860111], [0.696981, 2.576846, 16.02574], [2.10879, 4.871409, 15.406802], [0.696981, -1.206397, 14.759712], [2.10879, 1.113511, 14.11714], [0.696981, 3.477314, 13.383515], [2.10879, 5.834682, 12.773413], [0.696981, -0.284554, 12.097152], [2.10879, 2.055143, 11.438552], [0.696981, 4.435023, 10.758039], [2.10879, 6.774719, 10.099438], [0.696981, 0.655483, 9.423177], [2.10879, 3.012851, 8.813076], [0.696981, 5.376655, 8.079451], [2.10879, 7.696562, 7.436878], [0.696981, 1.618757, 6.789789], [2.10879, 3.913319, 6.170851], [3.5206, 6.229001, 17.336479], [4.932409, 0.177222, 16.872557], [3.5206, 1.940327, 18.605692], [4.932409, 4.371226, 19.00581], [3.5206, -1.684727, 19.921226], [4.932409, 0.599334, 20.554629], [3.5206, 2.985345, 21.175423], [4.932409, 5.308832, 21.767718], [3.5206, 1.181334, 0.428872], [4.932409, 3.50482, 1.021167], [3.5206, 5.890831, 1.641961], [4.932409, 8.174893, 2.275364], [3.5206, 2.118939, 3.190781], [4.932409, 4.549839, 3.590899], [3.5206, 6.312944, 5.324033], [4.932409, 0.261165, 4.860111], [3.5206, 2.576846, 16.02574], [4.932409, 4.871409, 15.406802], [3.5206, -1.206397, 14.759712], [4.932409, 1.113511, 14.11714], [3.5206, 3.477314, 13.383515], [4.932409, 5.834682, 12.773413], [3.5206, -0.284554, 12.097152], [4.932409, 2.055143, 11.438552], [3.5206, 4.435023, 10.758039], [4.932409, 6.774719, 10.099438], [3.5206, 0.655483, 9.423177], [4.932409, 3.012851, 8.813076], [3.5206, 5.376655, 8.079451], [4.932409, 7.696562, 7.436878], [3.5206, 1.618757, 6.789789], [4.932409, 3.913319, 6.170851], [6.344218, 6.229001, 17.336479], [7.756028, 0.177222, 16.872557], [6.344218, 1.940327, 18.605692], [7.756028, 4.371226, 19.00581], [6.344218, -1.684727, 19.921226], [7.756028, 0.599334, 20.554629], [6.344218, 2.985345, 21.175423], [7.756028, 5.308832, 21.767718], [6.344218, 1.181334, 0.428872], [7.756028, 3.50482, 1.021167], [6.344218, 5.890831, 1.641961], [7.756028, 8.174893, 2.275364], [6.344218, 2.118939, 3.190781], [7.756028, 4.549839, 3.590899], [6.344218, 6.312944, 5.324033], [7.756028, 0.261165, 4.860111], [6.344218, 2.576846, 16.02574], [7.756028, 4.871409, 15.406802], [6.344218, -1.206397, 14.759712], [7.756028, 1.113511, 14.11714], [6.344218, 3.477314, 13.383515], [7.756028, 5.834682, 12.773413], [6.344218, -0.284554, 12.097152], [7.756028, 2.055143, 11.438552], [6.344218, 4.435023, 10.758039], [7.756028, 6.774719, 10.099438], [6.344218, 0.655483, 9.423177], [7.756028, 3.012851, 8.813076], [6.344218, 5.376655, 8.079451], [7.756028, 7.696562, 7.436878], [6.344218, 1.618757, 6.789789], [7.756028, 3.913319, 6.170851]]}}, {"cell": "Σ9(221) tilt boundary with one Ge", "site": "in place of one Al, 0.1 Å from site 2, with like sites only 2.82 Å apart, 10 neighbours at 2.63–3.09 Å and the next at 3.79", "energy_from_the_grain_eV": -0.348, "k_mesh": [6, 6, 2], "energy_eV": -55636.16341319641, "stress_GPa": [[0.5987, -0.0, -0.0], [-0.0, 0.3124, -0.0423], [-0.0, -0.0423, 0.0115]], "total_site_moment_bohr_magnetons": 0.0, "start_made_by": "relaxation in the learned potential PET-OMat", "start_angstrom": {"symbols": ["Al", "Al", "Al", "Al", "Al", "Al", "Al", "Al", "Al", "Al", "Al", "Al", "Al", "Al", "Al", "Al", "Al", "Al", "Al", "Al", "Al", "Al", "Al", "Al", "Al", "Al", "Al", "Al", "Al", "Al", "Al", "Al", "Al", "Al", "Al", "Al", "Al", "Al", "Al", "Al", "Al", "Al", "Al", "Al", "Al", "Al", "Al", "Al", "Al", "Al", "Al", "Al", "Al", "Al", "Al", "Al", "Al", "Al", "Al", "Al", "Al", "Al", "Al", "Al", "Al", "Al", "Al", "Al", "Al", "Al", "Al", "Al", "Al", "Al", "Al", "Ge", "Al", "Al", "Al", "Al", "Al", "Al", "Al", "Al", "Al", "Al", "Al", "Al", "Al", "Al", "Al", "Al", "Al", "Al", "Al", "Al"], "cell": [[8.470856, 0.0, 0.0], [0.0, 8.470856, 0.0], [0.0, -1.976533, 22.169873]], "positions": [[0.699719, 6.224134, 17.342494], [2.110513, 0.172937, 16.875704], [0.697568, 1.934152, 18.603861], [2.107973, 4.375657, 19.022805], [0.696623, -1.661559, 19.927619], [2.111603, 0.615068, 20.567879], [0.698848, 2.979513, 21.170429], [2.103415, 5.328389, 21.771227], [0.698351, 1.194212, 0.457236], [2.115135, 3.512037, 1.042151], [0.712058, 5.8899, 1.603867], [2.117871, 8.202257, 2.287698], [0.705574, 2.214579, 3.284367], [2.113381, 4.627716, 3.597178], [0.700308, 6.319443, 5.380403], [2.108931, 0.256418, 4.861287], [0.698597, 2.571661, 16.024513], [2.110369, 4.867718, 15.409127], [0.697875, -1.211656, 14.763548], [2.109827, 1.108441, 14.116803], [0.698043, 3.47306, 13.384348], [2.109591, 5.830002, 12.775492], [0.697797, -0.290501, 12.097739], [2.109615, 2.050734, 11.438417], [0.697719, 4.428633, 10.758898], [2.109601, 6.767015, 10.100194], [0.697363, 0.653101, 9.426082], [2.107549, 3.006625, 8.806867], [0.697048, 5.365601, 8.078953], [2.108861, 7.69733, 7.448875], [0.690044, 1.60711, 6.779465], [2.109632, 3.892155, 6.156469], [3.521544, 6.222544, 17.346883], [4.932574, 0.172937, 16.875704], [3.521544, 1.942433, 18.610261], [4.935115, 4.375657, 19.022805], [3.521544, -1.669147, 19.93104], [4.931485, 0.615068, 20.567879], [3.521544, 3.002193, 21.178835], [4.939673, 5.328389, 21.771227], [3.521544, 1.200473, 0.439256], [4.927953, 3.512037, 1.042151], [3.521544, 5.919676, 1.625598], [4.925217, 8.202257, 2.287698], [3.521544, 2.167431, 3.240923], [4.929706, 4.627716, 3.597178], [3.521544, 6.317119, 5.375801], [4.934157, 0.256418, 4.861287], [3.521544, 2.571254, 16.026819], [4.932719, 4.867718, 15.409127], [3.521544, -1.211855, 14.764449], [4.93326, 1.108441, 14.116803], [3.521544, 3.472627, 13.385125], [4.933497, 5.830002, 12.775492], [3.521544, -0.290453, 12.099156], [4.933472, 2.050734, 11.438417], [3.521544, 4.427334, 10.759774], [4.933487, 6.767015, 10.100194], [3.521544, 0.652431, 9.428706], [4.935539, 3.006625, 8.806867], [3.521544, 5.363408, 8.080902], [4.934227, 7.69733, 7.448875], [3.521544, 1.608448, 6.793013], [4.933456, 3.892155, 6.156469], [6.343369, 6.224134, 17.342494], [7.756972, 0.171508, 16.872829], [6.34552, 1.934152, 18.603861], [7.756972, 4.367534, 18.994129], [6.346465, -1.661559, 19.927619], [7.756972, 0.611728, 20.576866], [6.34424, 2.979513, 21.170429], [7.756972, 5.295285, 21.726761], [6.344737, 1.194212, 0.457236], [7.756972, 3.503225, 1.058899], [6.33103, 5.8899, 1.603867], [7.756972, 8.127863, 2.237933], [6.337514, 2.214579, 3.284367], [7.756972, 4.644695, 3.597008], [6.34278, 6.319443, 5.380403], [7.756972, 0.246311, 4.794757], [6.34449, 2.571661, 16.024513], [7.756972, 4.867143, 15.409719], [6.345213, -1.211656, 14.763548], [7.756972, 1.108101, 14.116673], [6.345045, 3.47306, 13.384348], [7.756972, 5.830231, 12.774924], [6.345291, -0.290501, 12.097739], [7.756972, 2.050818, 11.439633], [6.345369, 4.428633, 10.758898], [7.756972, 6.768812, 10.095721], [6.345725, 0.653101, 9.426082], [7.756972, 3.007843, 8.808238], [6.346039, 5.365601, 8.078953], [7.756972, 7.703625, 7.436499], [6.353043, 1.60711, 6.779465], [7.756972, 3.897597, 6.154003]]}, "relaxed_by_dft_angstrom": {"symbols": ["Al", "Al", "Al", "Al", "Al", "Al", "Al", "Al", "Al", "Al", "Al", "Al", "Al", "Al", "Al", "Al", "Al", "Al", "Al", "Al", "Al", "Al", "Al", "Al", "Al", "Al", "Al", "Al", "Al", "Al", "Al", "Al", "Al", "Al", "Al", "Al", "Al", "Al", "Al", "Al", "Al", "Al", "Al", "Al", "Al", "Al", "Al", "Al", "Al", "Al", "Al", "Al", "Al", "Al", "Al", "Al", "Al", "Al", "Al", "Al", "Al", "Al", "Al", "Al", "Al", "Al", "Al", "Al", "Al", "Al", "Al", "Al", "Al", "Al", "Al", "Ge", "Al", "Al", "Al", "Al", "Al", "Al", "Al", "Al", "Al", "Al", "Al", "Al", "Al", "Al", "Al", "Al", "Al", "Al", "Al", "Al"], "cell": [[8.470856, 0.0, 0.0], [0.0, 8.470856, 0.0], [0.0, -1.976533, 22.169873]], "positions": [[0.700273, 6.221539, 17.340741], [2.111146, 0.172203, 16.8773], [0.699914, 1.934204, 18.612946], [2.110145, 4.37337, 19.021598], [0.695633, -1.66053, 19.926297], [2.110237, 0.614484, 20.577866], [0.699297, 2.986271, 21.180791], [2.106974, 5.327947, 21.76945], [0.701136, 1.206943, 0.450183], [2.110556, 3.519622, 1.04762], [0.705909, 5.900631, 1.621717], [2.12061, 8.207798, 2.282496], [0.705558, 2.20442, 3.286717], [2.112818, 4.619521, 3.593085], [0.702607, 6.311502, 5.369102], [2.109935, 0.246893, 4.861913], [0.697921, 2.572978, 16.032308], [2.109865, 4.866983, 15.406398], [0.698203, -1.209668, 14.76568], [2.109074, 1.110142, 14.121601], [0.697497, 3.470653, 13.384105], [2.109955, 5.83057, 12.774761], [0.697816, -0.289141, 12.098285], [2.109671, 2.050884, 11.438523], [0.698117, 4.429715, 10.758888], [2.110835, 6.770134, 10.100273], [0.697464, 0.653379, 9.425172], [2.107353, 3.004884, 8.805731], [0.69733, 5.365834, 8.07887], [2.110457, 7.696334, 7.44928], [0.688304, 1.605236, 6.771681], [2.108518, 3.891628, 6.154142], [3.521544, 6.219444, 17.343441], [4.931942, 0.172203, 16.8773], [3.521544, 1.93685, 18.614079], [4.932943, 4.37337, 19.021598], [3.521544, -1.662405, 19.926616], [4.932851, 0.614484, 20.577866], [3.521544, 2.999405, 21.188217], [4.936114, 5.327947, 21.76945], [3.521544, 1.205088, 0.44571], [4.932532, 3.519622, 1.04762], [3.521544, 5.923063, 1.629258], [4.922478, 8.207798, 2.282496], [3.521544, 2.163843, 3.23648], [4.93027, 4.619521, 3.593085], [3.521544, 6.304975, 5.368674], [4.933153, 0.246893, 4.861913], [3.521544, 2.574197, 16.031523], [4.933223, 4.866983, 15.406398], [3.521544, -1.210079, 14.763916], [4.934014, 1.110142, 14.121601], [3.521544, 3.469529, 13.3849], [4.933133, 5.83057, 12.774761], [3.521544, -0.289301, 12.101123], [4.933417, 2.050884, 11.438523], [3.521544, 4.427408, 10.757891], [4.932253, 6.770134, 10.100273], [3.521544, 0.65475, 9.426923], [4.935735, 3.004884, 8.805731], [3.521544, 5.362626, 8.081631], [4.932631, 7.696334, 7.44928], [3.521544, 1.610965, 6.783965], [4.93457, 3.891628, 6.154142], [6.342815, 6.221539, 17.340741], [7.756972, 0.171472, 16.880021], [6.343173, 1.934204, 18.612946], [7.756972, 4.364472, 18.988489], [6.347455, -1.66053, 19.926297], [7.756972, 0.609149, 20.579821], [6.343791, 2.986271, 21.180791], [7.756972, 5.299238, 21.720357], [6.341952, 1.206943, 0.450183], [7.756972, 3.516145, 1.050357], [6.337179, 5.900631, 1.621717], [7.756972, 8.147048, 2.209446], [6.33753, 2.20442, 3.286717], [7.756972, 4.624381, 3.599764], [6.340481, 6.311502, 5.369102], [7.756972, 0.228488, 4.782919], [6.345167, 2.572978, 16.032308], [7.756972, 4.86665, 15.405939], [6.344885, -1.209668, 14.76568], [7.756972, 1.108543, 14.122126], [6.345591, 3.470653, 13.384105], [7.756972, 5.831215, 12.773765], [6.345272, -0.289141, 12.098285], [7.756972, 2.05012, 11.43961], [6.34497, 4.429715, 10.758888], [7.756972, 6.770118, 10.093757], [6.345624, 0.653379, 9.425172], [7.756972, 3.006006, 8.810854], [6.345758, 5.365834, 8.07887], [7.756972, 7.704553, 7.434147], [6.354784, 1.605236, 6.771681], [7.756972, 3.899322, 6.158357]]}}, {"cell": "Σ9(221) tilt boundary with one Ge", "site": "in place of one Al, 0.1 Å from site 1, with like sites only 2.82 Å apart, 10 neighbours at 2.60–2.99 Å and the next at 3.86", "energy_from_the_grain_eV": -0.328, "k_mesh": [6, 6, 2], "energy_eV": -55636.14356787645, "stress_GPa": [[0.6781, -0.0, -0.0], [-0.0, 0.3299, 0.0724], [-0.0, 0.0724, -0.0491]], "total_site_moment_bohr_magnetons": 0.0, "start_made_by": "relaxation in the learned potential PET-OMat", "start_angstrom": {"symbols": ["Al", "Al", "Al", "Al", "Al", "Al", "Al", "Al", "Al", "Al", "Al", "Al", "Al", "Al", "Al", "Al", "Al", "Al", "Al", "Al", "Al", "Al", "Al", "Al", "Al", "Al", "Al", "Al", "Al", "Al", "Al", "Al", "Ge", "Al", "Al", "Al", "Al", "Al", "Al", "Al", "Al", "Al", "Al", "Al", "Al", "Al", "Al", "Al", "Al", "Al", "Al", "Al", "Al", "Al", "Al", "Al", "Al", "Al", "Al", "Al", "Al", "Al", "Al", "Al", "Al", "Al", "Al", "Al", "Al", "Al", "Al", "Al", "Al", "Al", "Al", "Al", "Al", "Al", "Al", "Al", "Al", "Al", "Al", "Al", "Al", "Al", "Al", "Al", "Al", "Al", "Al", "Al", "Al", "Al", "Al", "Al"], "cell": [[8.470856, 0.0, 0.0], [0.0, 8.470856, 0.0], [0.0, -1.976533, 22.169873]], "positions": [[0.689566, 6.297794, 17.355693], [2.101943, 0.258265, 16.776887], [0.695085, 1.842669, 18.625394], [2.103711, 4.277285, 18.965064], [0.701789, -1.819489, 19.955548], [2.112563, 0.47927, 20.563675], [0.69716, 2.888238, 21.168272], [2.112299, 5.194053, 21.7932], [0.699553, 1.071057, 0.445828], [2.108464, 3.412359, 1.013904], [0.697855, 5.788294, 1.654423], [2.108725, 8.064147, 2.313009], [0.697065, 2.053579, 3.148014], [2.109366, 4.469816, 3.602594], [0.698043, 6.333737, 5.27313], [2.10956, 0.28953, 4.873681], [0.698167, 2.694555, 16.086554], [2.114265, 4.969183, 15.422312], [0.707737, -1.14394, 14.761343], [2.107202, 1.217211, 14.125933], [0.697176, 3.553494, 13.406209], [2.109296, 5.905425, 12.769431], [0.696467, -0.206859, 12.11532], [2.108426, 2.127431, 11.447077], [0.69598, 4.500702, 10.768768], [2.108358, 6.842393, 10.109155], [0.697335, 0.71305, 9.429126], [2.108909, 3.068035, 8.827231], [0.697342, 5.436436, 8.092652], [2.109671, 7.738638, 7.432556], [0.697731, 1.667528, 6.798497], [2.109533, 3.973689, 6.200097], [3.521544, 6.343829, 17.373913], [4.941144, 0.258265, 16.776887], [3.521544, 1.845684, 18.612319], [4.939376, 4.277285, 18.965064], [3.521544, -1.817745, 19.948461], [4.930525, 0.47927, 20.563675], [3.521544, 2.879992, 21.17452], [4.930788, 5.194053, 21.7932], [3.521544, 1.072668, 0.45469], [4.934623, 3.412359, 1.013904], [3.521544, 5.788527, 1.655957], [4.934362, 8.064147, 2.313009], [3.521544, 2.053563, 3.149122], [4.933722, 4.469816, 3.602594], [3.521544, 6.333564, 5.271638], [4.933527, 0.28953, 4.873681], [3.521544, 2.695474, 16.066624], [4.928823, 4.969183, 15.422312], [3.521544, -1.125605, 14.732964], [4.935886, 1.217211, 14.125933], [3.521544, 3.557698, 13.397357], [4.933791, 5.905425, 12.769431], [3.521544, -0.203223, 12.101045], [4.934662, 2.127431, 11.447077], [3.521544, 4.500005, 10.764248], [4.93473, 6.842393, 10.109155], [3.521544, 0.713278, 9.425046], [4.934178, 3.068035, 8.827231], [3.521544, 5.436655, 8.092601], [4.933416, 7.738638, 7.432556], [3.521544, 1.6686, 6.797436], [4.933554, 3.973689, 6.200097], [6.353521, 6.297794, 17.355693], [7.756972, 0.229119, 16.806299], [6.348002, 1.842669, 18.625394], [7.756972, 4.28794, 18.907863], [6.341298, -1.819489, 19.955548], [7.756972, 0.481647, 20.568302], [6.345928, 2.888238, 21.168272], [7.756972, 5.194591, 21.786379], [6.343534, 1.071057, 0.445828], [7.756972, 3.411505, 1.015363], [6.345232, 5.788294, 1.654423], [7.756972, 8.065546, 2.307605], [6.346022, 2.053579, 3.148014], [7.756972, 4.470824, 3.604709], [6.345044, 6.333737, 5.27313], [7.756972, 0.288719, 4.871874], [6.344921, 2.694555, 16.086554], [7.756972, 4.955929, 15.419912], [6.33535, -1.14394, 14.761343], [7.756972, 1.200848, 14.144419], [6.345911, 3.553494, 13.406209], [7.756972, 5.909045, 12.782744], [6.34662, -0.206859, 12.11532], [7.756972, 2.12523, 11.45355], [6.347108, 4.500702, 10.768768], [7.756972, 6.84374, 10.113035], [6.345752, 0.71305, 9.429126], [7.756972, 3.067564, 8.829595], [6.345745, 5.436436, 8.092652], [7.756972, 7.738796, 7.433047], [6.345357, 1.667528, 6.798497], [7.756972, 3.972842, 6.201369]]}, "relaxed_by_dft_angstrom": {"symbols": ["Al", "Al", "Al", "Al", "Al", "Al", "Al", "Al", "Al", "Al", "Al", "Al", "Al", "Al", "Al", "Al", "Al", "Al", "Al", "Al", "Al", "Al", "Al", "Al", "Al", "Al", "Al", "Al", "Al", "Al", "Al", "Al", "Ge", "Al", "Al", "Al", "Al", "Al", "Al", "Al", "Al", "Al", "Al", "Al", "Al", "Al", "Al", "Al", "Al", "Al", "Al", "Al", "Al", "Al", "Al", "Al", "Al", "Al", "Al", "Al", "Al", "Al", "Al", "Al", "Al", "Al", "Al", "Al", "Al", "Al", "Al", "Al", "Al", "Al", "Al", "Al", "Al", "Al", "Al", "Al", "Al", "Al", "Al", "Al", "Al", "Al", "Al", "Al", "Al", "Al", "Al", "Al", "Al", "Al", "Al", "Al"], "cell": [[8.470856, 0.0, 0.0], [0.0, 8.470856, 0.0], [0.0, -1.976533, 22.169873]], "positions": [[0.69136, 6.28468, 17.350347], [2.102956, 0.250995, 16.813657], [0.696243, 1.842606, 18.626511], [2.099281, 4.27011, 18.974109], [0.694411, -1.79873, 19.947742], [2.113586, 0.487084, 20.561936], [0.697437, 2.89911, 21.163341], [2.11452, 5.208695, 21.777383], [0.699174, 1.078269, 0.4445], [2.108527, 3.418568, 1.010512], [0.699134, 5.796629, 1.642394], [2.108332, 8.06921, 2.30839], [0.696741, 2.052293, 3.151677], [2.1083, 4.47675, 3.600194], [0.696948, 6.339251, 5.290115], [2.109243, 0.292225, 4.869401], [0.700167, 2.678987, 16.091261], [2.112181, 4.946, 15.419897], [0.700441, -1.144119, 14.760806], [2.106548, 1.205829, 14.130662], [0.698377, 3.550146, 13.408123], [2.109922, 5.902747, 12.778109], [0.696173, -0.211956, 12.112556], [2.107615, 2.124, 11.449962], [0.696372, 4.500137, 10.771915], [2.107929, 6.840049, 10.109191], [0.696806, 0.713974, 9.431145], [2.109209, 3.070093, 8.828612], [0.696929, 5.435902, 8.092338], [2.10924, 7.741629, 7.435858], [0.698268, 1.667181, 6.79838], [2.109389, 3.970618, 6.199844], [3.521544, 6.330342, 17.340132], [4.940131, 0.250995, 16.813657], [3.521544, 1.85842, 18.614252], [4.943807, 4.27011, 18.974109], [3.521544, -1.802611, 19.914764], [4.929501, 0.487084, 20.561936], [3.521544, 2.888054, 21.172979], [4.928568, 5.208695, 21.777383], [3.521544, 1.073185, 0.443259], [4.934561, 3.418568, 1.010512], [3.521544, 5.79409, 1.647599], [4.934755, 8.06921, 2.30839], [3.521544, 2.051013, 3.145001], [4.934787, 4.47675, 3.600194], [3.521544, 6.33763, 5.289841], [4.933845, 0.292225, 4.869401], [3.521544, 2.664378, 16.06051], [4.930906, 4.946, 15.419897], [3.521544, -1.122229, 14.729479], [4.936539, 1.205829, 14.130662], [3.521544, 3.55246, 13.397981], [4.933165, 5.902747, 12.778109], [3.521544, -0.208157, 12.101724], [4.935472, 2.124, 11.449962], [3.521544, 4.500886, 10.767496], [4.935158, 6.840049, 10.109191], [3.521544, 0.714783, 9.428742], [4.933878, 3.070093, 8.828612], [3.521544, 5.436089, 8.090645], [4.933848, 7.741629, 7.435858], [3.521544, 1.667745, 6.796961], [4.933699, 3.970618, 6.199844], [6.351727, 6.28468, 17.350347], [7.756972, 0.21824, 16.837131], [6.346845, 1.842606, 18.626511], [7.756972, 4.281915, 18.897885], [6.348676, -1.79873, 19.947742], [7.756972, 0.498271, 20.574832], [6.345651, 2.89911, 21.163341], [7.756972, 5.201391, 21.77191], [6.343913, 1.078269, 0.4445], [7.756972, 3.420242, 1.017098], [6.343953, 5.796629, 1.642394], [7.756972, 8.068729, 2.303132], [6.346347, 2.052293, 3.151677], [7.756972, 4.481761, 3.601571], [6.34614, 6.339251, 5.290115], [7.756972, 0.292626, 4.869228], [6.342921, 2.678987, 16.091261], [7.756972, 4.941556, 15.424186], [6.342647, -1.144119, 14.760806], [7.756972, 1.197728, 14.149142], [6.34471, 3.550146, 13.408123], [7.756972, 5.901103, 12.783393], [6.346915, -0.211956, 12.112556], [7.756972, 2.122263, 11.455552], [6.346715, 4.500137, 10.771915], [7.756972, 6.841857, 10.111869], [6.346282, 0.713974, 9.431145], [7.756972, 3.070039, 8.830197], [6.346159, 5.435902, 8.092338], [7.756972, 7.741599, 7.435582], [6.344819, 1.667181, 6.79838], [7.756972, 3.968679, 6.199354]]}}, {"cell": "Σ9(221) tilt boundary with one Ge", "site": "in place of one Al, 0.1 Å from site 4, with like sites only 2.82 Å apart, 11 neighbours at 2.80–3.03 Å and the next at 3.70", "energy_from_the_grain_eV": -0.184, "k_mesh": [6, 6, 2], "energy_eV": -55635.9992158702, "stress_GPa": [[0.5182, -0.0, -0.0], [-0.0, 0.3095, -0.0949], [-0.0, -0.0949, -0.203]], "total_site_moment_bohr_magnetons": 0.0, "start_made_by": "relaxation in the learned potential PET-OMat", "start_angstrom": {"symbols": ["Al", "Al", "Al", "Al", "Al", "Al", "Al", "Al", "Al", "Al", "Al", "Al", "Al", "Al", "Al", "Al", "Al", "Al", "Al", "Al", "Al", "Al", "Al", "Al", "Al", "Al", "Al", "Al", "Al", "Al", "Al", "Al", "Al", "Al", "Al", "Al", "Al", "Al", "Al", "Al", "Al", "Al", "Al", "Al", "Al", "Al", "Al", "Al", "Al", "Al", "Al", "Al", "Al", "Al", "Al", "Al", "Al", "Al", "Al", "Al", "Al", "Al", "Al", "Al", "Al", "Al", "Al", "Ge", "Al", "Al", "Al", "Al", "Al", "Al", "Al", "Al", "Al", "Al", "Al", "Al", "Al", "Al", "Al", "Al", "Al", "Al", "Al", "Al", "Al", "Al", "Al", "Al", "Al", "Al", "Al", "Al"], "cell": [[8.470856, 0.0, 0.0], [0.0, 8.470856, 0.0], [0.0, -1.976533, 22.169873]], "positions": [[0.693797, 6.202016, 17.346091], [2.111832, 0.155971, 16.878827], [0.709959, 1.938418, 18.59644], [2.117003, 4.392723, 19.04964], [0.700298, -1.599044, 19.910231], [2.116463, 0.64951, 20.576742], [0.707294, 3.005431, 21.2031], [2.098657, 5.351238, 21.755218], [0.695351, 1.223336, 0.435325], [2.114046, 3.531712, 1.049556], [0.696503, 5.928414, 1.646231], [2.109485, 8.212321, 2.270839], [0.699457, 2.152472, 3.22223], [2.111798, 4.592105, 3.600197], [0.697858, 6.318977, 5.345352], [2.109889, 0.261204, 4.861134], [0.695262, 2.547215, 16.007712], [2.106978, 4.846493, 15.41397], [0.698651, -1.225462, 14.767483], [2.110661, 1.089354, 14.111287], [0.699063, 3.4599, 13.376676], [2.110321, 5.817674, 12.77773], [0.698698, -0.30402, 12.096998], [2.110298, 2.039406, 11.438006], [0.698115, 4.422183, 10.757824], [2.109961, 6.760418, 10.10019], [0.698225, 0.645123, 9.426906], [2.109901, 3.003201, 8.812513], [0.69833, 5.366222, 8.078915], [2.10957, 7.691464, 7.4438], [0.697715, 1.610703, 6.793146], [2.109206, 3.900865, 6.166218], [3.521544, 6.203815, 17.345592], [4.931255, 0.155971, 16.878827], [3.521544, 1.960419, 18.605975], [4.926084, 4.392723, 19.04964], [3.521544, -1.632571, 19.91564], [4.926625, 0.64951, 20.576742], [3.521544, 3.018953, 21.188803], [4.94443, 5.351238, 21.755218], [3.521544, 1.209505, 0.427748], [4.929041, 3.531712, 1.049556], [3.521544, 5.930531, 1.635023], [4.933603, 8.212321, 2.270839], [3.521544, 2.152084, 3.218361], [4.931289, 4.592105, 3.600197], [3.521544, 6.318378, 5.350053], [4.933199, 0.261204, 4.861134], [3.521544, 2.546874, 16.01876], [4.93611, 4.846493, 15.41397], [3.521544, -1.23022, 14.768162], [4.932426, 1.089354, 14.111287], [3.521544, 3.459624, 13.382482], [4.932766, 5.817674, 12.77773], [3.521544, -0.304031, 12.097449], [4.93279, 2.039406, 11.438006], [3.521544, 4.421098, 10.759135], [4.933126, 6.760418, 10.10019], [3.521544, 0.644579, 9.426492], [4.933186, 3.003201, 8.812513], [3.521544, 5.365154, 8.079269], [4.933517, 7.691464, 7.4438], [3.521544, 1.610834, 6.792911], [4.933881, 3.900865, 6.166218], [6.34929, 6.202016, 17.346091], [7.756972, 0.158032, 16.88976], [6.333128, 1.938418, 18.59644], [7.756972, 4.313674, 19.03231], [6.342789, -1.599044, 19.910231], [7.756972, 0.667349, 20.574721], [6.335793, 3.005431, 21.2031], [7.756972, 5.350332, 21.736721], [6.347736, 1.223336, 0.435325], [7.756972, 3.539548, 1.052601], [6.346585, 5.928414, 1.646231], [7.756972, 8.215358, 2.271396], [6.34363, 2.152472, 3.22223], [7.756972, 4.587612, 3.603898], [6.345229, 6.318977, 5.345352], [7.756972, 0.260783, 4.860983], [6.347826, 2.547215, 16.007712], [7.756972, 4.854729, 15.395779], [6.344436, -1.225462, 14.767483], [7.756972, 1.088235, 14.107534], [6.344025, 3.4599, 13.376676], [7.756972, 5.819735, 12.773331], [6.344389, -0.30402, 12.096998], [7.756972, 2.038928, 11.436874], [6.344972, 4.422183, 10.757824], [7.756972, 6.761095, 10.097959], [6.344862, 0.645123, 9.426906], [7.756972, 3.003208, 8.813296], [6.344757, 5.366222, 8.078915], [7.756972, 7.691573, 7.443205], [6.345372, 1.610703, 6.793146], [7.756972, 3.901702, 6.169852]]}, "relaxed_by_dft_angstrom": {"symbols": ["Al", "Al", "Al", "Al", "Al", "Al", "Al", "Al", "Al", "Al", "Al", "Al", "Al", "Al", "Al", "Al", "Al", "Al", "Al", "Al", "Al", "Al", "Al", "Al", "Al", "Al", "Al", "Al", "Al", "Al", "Al", "Al", "Al", "Al", "Al", "Al", "Al", "Al", "Al", "Al", "Al", "Al", "Al", "Al", "Al", "Al", "Al", "Al", "Al", "Al", "Al", "Al", "Al", "Al", "Al", "Al", "Al", "Al", "Al", "Al", "Al", "Al", "Al", "Al", "Al", "Al", "Al", "Ge", "Al", "Al", "Al", "Al", "Al", "Al", "Al", "Al", "Al", "Al", "Al", "Al", "Al", "Al", "Al", "Al", "Al", "Al", "Al", "Al", "Al", "Al", "Al", "Al", "Al", "Al", "Al", "Al"], "cell": [[8.470856, 0.0, 0.0], [0.0, 8.470856, 0.0], [0.0, -1.976533, 22.169873]], "positions": [[0.692235, 6.216798, 17.33993], [2.112834, 0.158304, 16.872887], [0.709937, 1.934216, 18.603608], [2.117022, 4.398355, 19.032122], [0.704468, -1.629096, 19.915547], [2.114894, 0.635716, 20.574985], [0.71009, 3.00577, 21.204448], [2.10763, 5.350632, 21.766086], [0.698817, 1.227398, 0.438796], [2.112863, 3.538618, 1.043563], [0.697395, 5.93311, 1.646967], [2.110641, 8.215248, 2.272635], [0.69865, 2.150836, 3.215931], [2.110032, 4.587917, 3.595762], [0.697623, 6.31364, 5.340747], [2.109772, 0.261687, 4.862467], [0.700438, 2.551125, 16.014266], [2.108872, 4.853592, 15.412008], [0.70109, -1.218005, 14.761345], [2.111156, 1.092679, 14.114477], [0.698147, 3.457046, 13.379805], [2.109616, 5.818219, 12.776738], [0.697645, -0.303816, 12.096687], [2.109922, 2.038573, 11.438925], [0.697479, 4.422586, 10.760137], [2.109746, 6.760411, 10.099246], [0.697852, 0.643538, 9.425481], [2.110544, 3.003024, 8.815142], [0.699071, 5.363619, 8.077333], [2.110391, 7.689309, 7.441423], [0.698319, 1.609495, 6.795651], [2.110515, 3.899215, 6.163927], [3.521544, 6.213756, 17.341538], [4.930253, 0.158304, 16.872887], [3.521544, 1.961095, 18.605834], [4.926066, 4.398355, 19.032122], [3.521544, -1.640471, 19.919038], [4.928193, 0.635716, 20.574985], [3.521544, 3.021917, 21.186764], [4.935457, 5.350632, 21.766086], [3.521544, 1.220517, 0.436999], [4.930225, 3.538618, 1.043563], [3.521544, 5.931204, 1.643744], [4.932446, 8.215248, 2.272635], [3.521544, 2.152139, 3.222053], [4.933055, 4.587917, 3.595762], [3.521544, 6.313277, 5.342645], [4.933315, 0.261687, 4.862467], [3.521544, 2.555686, 16.016793], [4.934216, 4.853592, 15.412008], [3.521544, -1.225983, 14.762052], [4.931931, 1.092679, 14.114477], [3.521544, 3.462137, 13.381161], [4.933471, 5.818219, 12.776738], [3.521544, -0.303734, 12.097929], [4.933166, 2.038573, 11.438925], [3.521544, 4.423086, 10.759855], [4.933342, 6.760411, 10.099246], [3.521544, 0.640913, 9.426169], [4.932544, 3.003024, 8.815142], [3.521544, 5.363214, 8.077709], [4.932697, 7.689309, 7.441423], [3.521544, 1.610266, 6.794288], [4.932573, 3.899215, 6.163927], [6.350853, 6.216798, 17.33993], [7.756972, 0.17148, 16.876301], [6.33315, 1.934216, 18.603608], [7.756972, 4.30266, 19.057521], [6.33862, -1.629096, 19.915547], [7.756972, 0.639349, 20.571802], [6.332998, 3.00577, 21.204448], [7.756972, 5.359383, 21.774652], [6.344271, 1.227398, 0.438796], [7.756972, 3.542626, 1.039695], [6.345693, 5.93311, 1.646967], [7.756972, 8.219539, 2.273879], [6.344438, 2.150836, 3.215931], [7.756972, 4.586551, 3.596419], [6.345464, 6.31364, 5.340747], [7.756972, 0.261548, 4.862744], [6.34265, 2.551125, 16.014266], [7.756972, 4.859324, 15.395162], [6.341998, -1.218005, 14.761345], [7.756972, 1.09429, 14.11205], [6.34494, 3.457046, 13.379805], [7.756972, 5.818214, 12.775782], [6.345443, -0.303816, 12.096687], [7.756972, 2.0361, 11.436933], [6.345609, 4.422586, 10.760137], [7.756972, 6.761932, 10.097282], [6.345235, 0.643538, 9.425481], [7.756972, 3.003102, 8.815282], [6.344016, 5.363619, 8.077333], [7.756972, 7.688955, 7.441343], [6.344769, 1.609495, 6.795651], [7.756972, 3.898418, 6.165565]]}}, {"cell": "Σ9(221) tilt boundary with one Ge", "site": "interstitial, with like sites only 2.81 Å apart, 5 neighbours at 2.47–2.66 Å and the next at 2.96", "energy_from_the_grain_eV": -0.035, "k_mesh": [6, 6, 2], "energy_eV": -56176.16903885172, "stress_GPa": [[-0.3345, -0.0, -0.0], [-0.0, -0.929, -0.15], [-0.0, -0.15, -1.5218]], "total_site_moment_bohr_magnetons": 0.0, "start_made_by": "relaxation in the learned potential PET-OMat", "start_angstrom": {"symbols": ["Al", "Al", "Al", "Al", "Al", "Al", "Al", "Al", "Al", "Al", "Al", "Al", "Al", "Al", "Al", "Al", "Al", "Al", "Al", "Al", "Al", "Al", "Al", "Al", "Al", "Al", "Al", "Al", "Al", "Al", "Al", "Al", "Al", "Al", "Al", "Al", "Al", "Al", "Al", "Al", "Al", "Al", "Al", "Al", "Al", "Al", "Al", "Al", "Al", "Al", "Al", "Al", "Al", "Al", "Al", "Al", "Al", "Al", "Al", "Al", "Al", "Al", "Al", "Al", "Al", "Al", "Al", "Al", "Al", "Al", "Al", "Al", "Al", "Al", "Al", "Al", "Al", "Al", "Al", "Al", "Al", "Al", "Al", "Al", "Al", "Al", "Al", "Al", "Al", "Al", "Al", "Al", "Al", "Al", "Al", "Al", "Ge"], "cell": [[8.470856, 0.0, 0.0], [0.0, 8.470856, 0.0], [0.0, -1.976533, 22.169873]], "positions": [[0.688189, 6.280427, 17.317658], [2.046478, 0.153327, 16.599227], [0.731085, 1.702022, 18.616006], [1.444009, 4.510314, 19.343345], [0.671922, -1.445828, 19.935581], [2.107062, 0.688953, 20.77587], [0.681968, 2.972248, 21.327118], [2.097546, 5.421562, 21.827237], [0.690542, 1.221379, 0.527999], [2.118691, 3.55705, 1.162977], [0.690716, 5.977667, 1.664269], [2.115961, 8.218841, 2.342546], [0.705146, 2.222949, 3.34029], [2.116389, 4.706665, 3.626275], [0.698856, 6.345358, 5.401571], [2.11015, 0.280059, 4.896874], [0.712352, 2.531412, 15.95757], [2.120011, 4.870514, 15.391815], [0.683781, -1.256063, 14.661792], [2.104147, 1.087321, 13.98809], [0.699588, 3.467419, 13.358454], [2.109097, 5.800232, 12.725394], [0.696747, -0.303163, 12.038139], [2.111396, 2.051736, 11.389168], [0.700328, 4.412896, 10.724361], [2.110269, 6.751533, 10.071427], [0.696752, 0.648703, 9.408396], [2.10918, 3.008029, 8.784435], [0.698719, 5.35734, 8.063384], [2.109354, 7.697142, 7.455122], [0.696598, 1.61663, 6.799123], [2.107711, 3.8867, 6.139162], [3.521074, 6.362623, 17.367556], [4.99567, 0.153327, 16.599227], [3.521074, 1.244938, 18.575597], [5.598138, 4.510314, 19.343345], [3.521074, -1.562534, 19.97271], [4.935085, 0.688953, 20.77587], [3.521074, 3.109716, 20.978106], [4.944601, 5.421562, 21.827237], [3.521074, 1.243904, 0.535981], [4.923456, 3.55705, 1.162977], [3.521074, 5.932632, 1.574504], [4.926186, 8.218841, 2.342546], [3.521074, 2.227209, 3.344129], [4.925758, 4.706665, 3.626275], [3.521074, 6.346229, 5.403466], [4.931998, 0.280059, 4.896874], [3.521074, 2.467438, 15.939606], [4.922136, 4.870514, 15.391815], [3.521074, -1.25874, 14.685069], [4.938, 1.087321, 13.98809], [3.521074, 3.464528, 13.366732], [4.933051, 5.800232, 12.725394], [3.521074, -0.313801, 12.040663], [4.930752, 2.051736, 11.389168], [3.521074, 4.415337, 10.728191], [4.931878, 6.751533, 10.071427], [3.521074, 0.647721, 9.406569], [4.932967, 3.008029, 8.784435], [3.521074, 5.354573, 8.060464], [4.932793, 7.697142, 7.455122], [3.521074, 1.619523, 6.799612], [4.934436, 3.8867, 6.139162], [6.353958, 6.280427, 17.317658], [7.756502, 0.13111, 16.750757], [6.311062, 1.702022, 18.616006], [7.756502, 3.908873, 17.902427], [6.370225, -1.445828, 19.935581], [7.756502, 0.728491, 20.744538], [6.360179, 2.972248, 21.327118], [7.756502, 5.366251, 21.690758], [6.351605, 1.221379, 0.527999], [7.756502, 3.522579, 1.217721], [6.351432, 5.977667, 1.664269], [7.756502, 8.228267, 2.324572], [6.337002, 2.222949, 3.34029], [7.756502, 4.691434, 3.649272], [6.343292, 6.345358, 5.401571], [7.756502, 0.275608, 4.887959], [6.329795, 2.531412, 15.95757], [7.756502, 4.886122, 15.312524], [6.358366, -1.256063, 14.661792], [7.756502, 1.095715, 14.058487], [6.34256, 3.467419, 13.358454], [7.756502, 5.811162, 12.68616], [6.3454, -0.303163, 12.038139], [7.756502, 2.049288, 11.413367], [6.341819, 4.412896, 10.724361], [7.756502, 6.753751, 10.061313], [6.345395, 0.648703, 9.408396], [7.756502, 3.003907, 8.794196], [6.343429, 5.35734, 8.063384], [7.756502, 7.698748, 7.448366], [6.345549, 1.61663, 6.799123], [7.756502, 3.886994, 6.15749], [3.521074, 3.817777, 18.14152]]}, "relaxed_by_dft_angstrom": {"symbols": ["Al", "Al", "Al", "Al", "Al", "Al", "Al", "Al", "Al", "Al", "Al", "Al", "Al", "Al", "Al", "Al", "Al", "Al", "Al", "Al", "Al", "Al", "Al", "Al", "Al", "Al", "Al", "Al", "Al", "Al", "Al", "Al", "Al", "Al", "Al", "Al", "Al", "Al", "Al", "Al", "Al", "Al", "Al", "Al", "Al", "Al", "Al", "Al", "Al", "Al", "Al", "Al", "Al", "Al", "Al", "Al", "Al", "Al", "Al", "Al", "Al", "Al", "Al", "Al", "Al", "Al", "Al", "Al", "Al", "Al", "Al", "Al", "Al", "Al", "Al", "Al", "Al", "Al", "Al", "Al", "Al", "Al", "Al", "Al", "Al", "Al", "Al", "Al", "Al", "Al", "Al", "Al", "Al", "Al", "Al", "Al", "Ge"], "cell": [[8.470856, 0.0, 0.0], [0.0, 8.470856, 0.0], [0.0, -1.976533, 22.169873]], "positions": [[0.681591, 6.295948, 17.306021], [2.065334, 0.155985, 16.652151], [0.718643, 1.706173, 18.631805], [1.440525, 4.522073, 19.306943], [0.675409, -1.45784, 19.940599], [2.098311, 0.680899, 20.768238], [0.678564, 2.985871, 21.335867], [2.098489, 5.426329, 21.81284], [0.693642, 1.244607, 0.539461], [2.119294, 3.570484, 1.149563], [0.693481, 5.994609, 1.678849], [2.116675, 8.237823, 2.333553], [0.703409, 2.218157, 3.365183], [2.116799, 4.693532, 3.611382], [0.698795, 6.326183, 5.377403], [2.11017, 0.253336, 4.899598], [0.711648, 2.520535, 15.966695], [2.111415, 4.858063, 15.390153], [0.686283, -1.245467, 14.662353], [2.110085, 1.090352, 14.006856], [0.699598, 3.465232, 13.350114], [2.107901, 5.804714, 12.724612], [0.699537, -0.305654, 12.038283], [2.111853, 2.04736, 11.389355], [0.701159, 4.411975, 10.72492], [2.109786, 6.748334, 10.069973], [0.696956, 0.644862, 9.407768], [2.109259, 3.003645, 8.781223], [0.698402, 5.350039, 8.057689], [2.107396, 7.688067, 7.453238], [0.695885, 1.610528, 6.788803], [2.107466, 3.877815, 6.126063], [3.521074, 6.350887, 17.34396], [4.976814, 0.155985, 16.652151], [3.521074, 1.277306, 18.601423], [5.601622, 4.522073, 19.306943], [3.521074, -1.532576, 19.950756], [4.943837, 0.680899, 20.768238], [3.521074, 3.101472, 21.032549], [4.943658, 5.426329, 21.81284], [3.521074, 1.25414, 0.540741], [4.922854, 3.570484, 1.149563], [3.521074, 5.957872, 1.591651], [4.925472, 8.237823, 2.333553], [3.521074, 2.214857, 3.366057], [4.925349, 4.693532, 3.611382], [3.521074, 6.326835, 5.379086], [4.931977, 0.253336, 4.899598], [3.521074, 2.480449, 15.969367], [4.930732, 4.858063, 15.390153], [3.521074, -1.258246, 14.68316], [4.932062, 1.090352, 14.006856], [3.521074, 3.463049, 13.366766], [4.934246, 5.804714, 12.724612], [3.521074, -0.316329, 12.035433], [4.930294, 2.04736, 11.389355], [3.521074, 4.413682, 10.729894], [4.932362, 6.748334, 10.069973], [3.521074, 0.643469, 9.407057], [4.932888, 3.003645, 8.781223], [3.521074, 5.348917, 8.054803], [4.934751, 7.688067, 7.453238], [3.521074, 1.612082, 6.788405], [4.934682, 3.877815, 6.126063], [6.360556, 6.295948, 17.306021], [7.756502, 0.145437, 16.752063], [6.323505, 1.706173, 18.631805], [7.756502, 3.917922, 17.865783], [6.366738, -1.45784, 19.940599], [7.756502, 0.711245, 20.744079], [6.363584, 2.985871, 21.335867], [7.756502, 5.379939, 21.721811], [6.348505, 1.244607, 0.539461], [7.756502, 3.542591, 1.199669], [6.348666, 5.994609, 1.678849], [7.756502, 8.245735, 2.316745], [6.338738, 2.218157, 3.365183], [7.756502, 4.67877, 3.638718], [6.343353, 6.326183, 5.377403], [7.756502, 0.25598, 4.887499], [6.3305, 2.520535, 15.966695], [7.756502, 4.874873, 15.313268], [6.355865, -1.245467, 14.662353], [7.756502, 1.100352, 14.053959], [6.342549, 3.465232, 13.350114], [7.756502, 5.815263, 12.689091], [6.342611, -0.305654, 12.038283], [7.756502, 2.045057, 11.411209], [6.340988, 4.411975, 10.72492], [7.756502, 6.749786, 10.060783], [6.345192, 0.644862, 9.407768], [7.756502, 2.998862, 8.792481], [6.343745, 5.350039, 8.057689], [7.756502, 7.687736, 7.444213], [6.346262, 1.610528, 6.788803], [7.756502, 3.882947, 6.149283], [3.521074, 3.820624, 18.164863]]}}, {"cell": "clean Σ5(100) twist boundary", "dft_version": "0.2.0", "k_mesh": [6, 6, 3], "energy_eV": -54036.166328164334, "stress_GPa": [[-0.0822, -0.0, -0.0], [-0.0, -0.0822, -0.0], [-0.0, -0.0, 0.0607]], "total_site_moment_bohr_magnetons": 0.0, "start_made_by": "relaxation in the learned potential PET-OMat", "start_angstrom": {"symbols": ["Al", "Al", "Al", "Al", "Al", "Al", "Al", "Al", "Al", "Al", "Al", "Al", "Al", "Al", "Al", "Al", "Al", "Al", "Al", "Al", "Al", "Al", "Al", "Al", "Al", "Al", "Al", "Al", "Al", "Al", "Al", "Al", "Al", "Al", "Al", "Al", "Al", "Al", "Al", "Al", "Al", "Al", "Al", "Al", "Al", "Al", "Al", "Al", "Al", "Al", "Al", "Al", "Al", "Al", "Al", "Al", "Al", "Al", "Al", "Al", "Al", "Al", "Al", "Al", "Al", "Al", "Al", "Al", "Al", "Al", "Al", "Al", "Al", "Al", "Al", "Al", "Al", "Al", "Al", "Al", "Al", "Al", "Al", "Al", "Al", "Al", "Al", "Al", "Al", "Al", "Al", "Al", "Al", "Al", "Al", "Al", "Al", "Al", "Al", "Al"], "cell": [[8.470856, -2.823619, 0.0], [2.823619, 8.470856, 0.0], [0.0, 0.0, 20.58118]], "positions": [[8.517348, 2.844556, 16.66995], [2.781932, 2.82742, 16.66995], [2.834589, 5.615518, 16.66995], [8.473259, -2.81125, 16.311256], [8.464691, 0.056458, 16.66995], [9.920621, 4.264508, 18.564726], [4.254542, 4.212245, 18.564726], [7.044739, 1.459731, 18.564726], [1.37866, 1.407468, 18.564726], [9.885069, 1.424179, 18.669781], [8.473259, -2.81125, 0.010575], [8.441166, 0.01329, 0.010575], [8.47418, 2.868081, 0.010575], [2.8251, 2.803895, 0.010575], [2.858114, 5.658686, 0.010575], [1.37866, 1.407468, 2.037605], [9.885069, 1.424179, 1.93255], [9.920621, 4.264508, 2.037605], [4.254542, 4.212245, 2.037605], [7.044739, 1.459731, 2.037605], [2.781932, 2.82742, 3.932381], [2.834589, 5.615518, 3.932381], [5.64964, 2.835988, 4.291075], [8.464691, 0.056458, 3.932381], [8.517348, 2.844556, 3.932381], [3.141691, 6.536823, 14.222971], [8.15759, -0.864847, 14.222971], [7.596043, 3.151658, 14.222971], [9.885069, 1.424179, 14.581665], [3.703238, 2.520319, 14.222971], [7.943236, 1.160232, 12.328196], [1.678159, 2.305965, 12.328196], [9.621122, 3.366012, 12.328196], [3.356045, 4.511744, 12.328196], [5.64964, 2.835988, 12.22314], [9.885069, 1.424179, 10.301166], [3.654588, 2.527399, 10.301166], [3.13461, 6.488174, 10.301166], [8.16467, -0.816198, 10.301166], [7.644692, 3.144577, 10.301166], [3.356045, 4.511744, 8.274135], [8.473259, -2.81125, 8.379191], [7.943236, 1.160232, 8.274135], [1.678159, 2.305965, 8.274135], [9.621122, 3.366012, 8.274135], [8.15759, -0.864847, 6.37936], [7.596043, 3.151658, 6.37936], [9.885069, 1.424179, 6.020666], [3.703238, 2.520319, 6.37936], [3.141691, 6.536823, 6.37936], [2.870111, 0.020937, 16.66995], [8.42917, 5.651039, 16.66995], [5.658208, -0.03172, 16.66995], [5.64964, 2.835988, 16.311256], [5.641073, 5.703696, 16.66995], [4.273384, 1.44089, 18.564726], [7.078161, -1.434993, 18.564726], [4.22112, 7.106969, 18.564726], [7.025897, 4.231086, 18.564726], [4.237831, -1.39944, 18.669781], [5.64964, 2.835988, 0.010575], [5.617548, 5.660528, 0.010575], [2.826943, 0.044462, 0.010575], [8.472338, 5.627514, 0.010575], [5.681733, 0.011448, 0.010575], [7.025897, 4.231086, 2.037605], [4.237831, -1.39944, 1.93255], [4.273384, 1.44089, 2.037605], [7.078161, -1.434993, 2.037605], [4.22112, 7.106969, 2.037605], [8.42917, 5.651039, 3.932381], [5.658208, -0.03172, 3.932381], [0.002403, 0.012369, 4.291075], [5.641073, 5.703696, 3.932381], [2.870111, 0.020937, 3.932381], [5.96531, 0.889586, 14.222971], [5.333971, 4.782391, 14.222971], [1.948805, 0.328039, 14.222971], [4.237831, -1.39944, 14.581665], [9.350475, 5.343937, 14.222971], [5.119617, 6.80747, 12.328196], [7.325396, 5.129583, 12.328196], [3.973885, 0.542393, 12.328196], [6.179664, -1.135494, 12.328196], [0.002403, 0.012369, 12.22314], [4.237831, -1.39944, 10.301166], [9.301826, 5.351018, 10.301166], [5.958229, 0.840936, 10.301166], [5.341052, 4.83104, 10.301166], [1.997455, 0.320958, 10.301166], [6.179664, -1.135494, 8.274135], [5.64964, 2.835988, 8.379191], [5.119617, 6.80747, 8.274135], [7.325396, 5.129583, 8.274135], [3.973885, 0.542393, 8.274135], [5.333971, 4.782391, 6.37936], [1.948805, 0.328039, 6.37936], [4.237831, -1.39944, 6.020666], [9.350475, 5.343937, 6.37936], [5.96531, 0.889586, 6.37936]]}, "relaxed_by_dft_angstrom": {"symbols": ["Al", "Al", "Al", "Al", "Al", "Al", "Al", "Al", "Al", "Al", "Al", "Al", "Al", "Al", "Al", "Al", "Al", "Al", "Al", "Al", "Al", "Al", "Al", "Al", "Al", "Al", "Al", "Al", "Al", "Al", "Al", "Al", "Al", "Al", "Al", "Al", "Al", "Al", "Al", "Al", "Al", "Al", "Al", "Al", "Al", "Al", "Al", "Al", "Al", "Al", "Al", "Al", "Al", "Al", "Al", "Al", "Al", "Al", "Al", "Al", "Al", "Al", "Al", "Al", "Al", "Al", "Al", "Al", "Al", "Al", "Al", "Al", "Al", "Al", "Al", "Al", "Al", "Al", "Al", "Al", "Al", "Al", "Al", "Al", "Al", "Al", "Al", "Al", "Al", "Al", "Al", "Al", "Al", "Al", "Al", "Al", "Al", "Al", "Al", "Al"], "cell": [[8.470856, -2.823619, 0.0], [2.823619, 8.470856, 0.0], [0.0, 0.0, 20.58118]], "positions": [[8.516892, 2.835387, 16.662314], [2.782389, 2.836589, 16.662314], [2.825421, 5.615974, 16.662314], [8.473259, -2.811249, 16.359196], [8.47386, 0.056002, 16.662314], [9.909725, 4.260943, 18.573908], [4.250977, 4.223141, 18.573908], [7.048304, 1.448835, 18.573908], [1.389556, 1.411033, 18.573908], [9.885068, 1.424179, 18.658242], [8.473259, -2.811249, 0.010576], [8.453695, 0.012795, 0.010576], [8.473685, 2.855552, 0.010576], [2.825596, 2.816424, 0.010576], [2.845586, 5.659181, 0.010576], [1.389556, 1.411033, 2.028423], [9.885068, 1.424179, 1.944089], [9.909725, 4.260943, 2.028423], [4.250977, 4.223141, 2.028423], [7.048304, 1.448835, 2.028423], [2.782389, 2.836589, 3.940017], [2.825421, 5.615974, 3.940017], [5.64964, 2.835988, 4.243135], [8.47386, 0.056002, 3.940017], [8.516892, 2.835387, 3.940017], [3.134082, 6.541959, 14.230607], [8.165199, -0.869983, 14.230607], [7.590907, 3.144048, 14.230607], [9.885068, 1.424179, 14.533725], [3.708374, 2.527928, 14.230607], [7.933846, 1.153654, 12.319013], [1.684737, 2.296575, 12.319013], [9.614544, 3.375401, 12.319013], [3.365435, 4.518322, 12.319013], [5.64964, 2.835988, 12.234679], [9.885068, 1.424179, 10.301166], [3.66171, 2.53772, 10.301166], [3.12429, 6.495295, 10.301166], [8.174991, -0.823319, 10.301166], [7.637571, 3.134256, 10.301166], [3.365435, 4.518322, 8.283318], [8.473259, -2.811249, 8.367652], [7.933846, 1.153654, 8.283318], [1.684737, 2.296575, 8.283318], [9.614544, 3.375401, 8.283318], [8.165199, -0.869983, 6.371724], [7.590907, 3.144048, 6.371724], [9.885068, 1.424179, 6.068606], [3.708374, 2.527928, 6.371724], [3.134082, 6.541959, 6.371724], [2.869654, 0.011768, 16.662314], [8.429627, 5.660208, 16.662314], [5.649039, -0.031263, 16.662314], [5.64964, 2.835988, 16.359196], [5.650242, 5.703239, 16.662314], [4.262487, 1.437325, 18.573908], [7.074596, -1.424096, 18.573908], [4.224685, 7.096072, 18.573908], [7.036793, 4.234651, 18.573908], [4.237831, -1.39944, 18.658242], [5.64964, 2.835988, 0.010576], [5.630077, 5.660033, 0.010576], [2.826447, 0.031933, 0.010576], [8.472833, 5.640043, 0.010576], [5.669204, 0.011943, 0.010576], [7.036793, 4.234651, 2.028423], [4.237831, -1.39944, 1.944089], [4.262487, 1.437325, 2.028423], [7.074596, -1.424096, 2.028423], [4.224685, 7.096072, 2.028423], [8.429627, 5.660208, 3.940017], [5.649039, -0.031263, 3.940017], [0.002403, 0.01237, 4.243135], [5.650242, 5.703239, 3.940017], [2.869654, 0.011768, 3.940017], [5.957701, 0.894722, 14.230607], [5.34158, 4.777254, 14.230607], [1.943669, 0.32043, 14.230607], [4.237831, -1.39944, 14.533725], [9.355611, 5.351546, 14.230607], [5.110227, 6.800892, 12.319013], [7.331974, 5.120194, 12.319013], [3.967307, 0.551783, 12.319013], [6.189053, -1.128916, 12.319013], [0.002403, 0.01237, 12.234679], [4.237831, -1.39944, 10.301166], [9.308947, 5.361338, 10.301166], [5.947909, 0.848057, 10.301166], [5.351372, 4.823919, 10.301166], [1.990334, 0.310638, 10.301166], [6.189053, -1.128916, 8.283318], [5.64964, 2.835988, 8.367652], [5.110227, 6.800892, 8.283318], [7.331974, 5.120194, 8.283318], [3.967307, 0.551783, 8.283318], [5.34158, 4.777254, 6.371724], [1.943669, 0.32043, 6.371724], [4.237831, -1.39944, 6.068606], [9.355611, 5.351546, 6.371724], [5.957701, 0.894722, 6.371724]]}}, {"cell": "Σ5(100) twist boundary with one Ge", "site": "in place of one Al, 0.0 Å from site 1, with like sites only 2.62 Å apart, 10 neighbours at 2.59–2.97 Å and the next at 3.67", "energy_from_the_grain_eV": -0.358, "k_mesh": [6, 6, 3], "energy_eV": -57798.387457402045, "stress_GPa": [[-0.1343, 0.0071, -0.0392], [0.0071, -0.0861, 0.0495], [-0.0392, 0.0495, -0.0008]], "total_site_moment_bohr_magnetons": 0.0, "start_made_by": "relaxation in the learned potential PET-OMat", "start_angstrom": {"symbols": ["Al", "Al", "Al", "Al", "Al", "Al", "Al", "Al", "Al", "Al", "Al", "Al", "Al", "Al", "Al", "Al", "Al", "Al", "Al", "Al", "Al", "Al", "Al", "Al", "Al", "Al", "Al", "Al", "Al", "Al", "Al", "Al", "Al", "Al", "Al", "Al", "Al", "Al", "Al", "Al", "Al", "Al", "Al", "Al", "Al", "Al", "Ge", "Al", "Al", "Al", "Al", "Al", "Al", "Al", "Al", "Al", "Al", "Al", "Al", "Al", "Al", "Al", "Al", "Al", "Al", "Al", "Al", "Al", "Al", "Al", "Al", "Al", "Al", "Al", "Al", "Al", "Al", "Al", "Al", "Al", "Al", "Al", "Al", "Al", "Al", "Al", "Al", "Al", "Al", "Al", "Al", "Al", "Al", "Al", "Al", "Al", "Al", "Al", "Al", "Al"], "cell": [[8.470856, -2.823619, 0.0], [2.823619, 8.470856, 0.0], [0.0, 0.0, 20.58118]], "positions": [[8.518243, 2.838144, 16.667029], [2.78119, 2.836531, 16.667743], [2.827073, 5.616676, 16.665017], [8.471754, -2.808179, 16.363955], [8.473324, 0.05896, 16.668968], [9.909115, 4.262757, 18.577034], [4.249526, 4.223965, 18.57776], [7.04649, 1.451405, 18.578185], [1.387018, 1.411475, 18.577891], [9.883484, 1.425947, 18.661173], [8.470726, -2.811035, 0.014544], [8.452357, 0.012314, 0.013112], [8.470821, 2.854438, 0.017762], [2.823751, 2.814364, 0.01163], [2.842944, 5.660879, 0.010475], [1.388003, 1.407053, 2.032521], [9.883822, 1.421284, 1.942175], [9.907568, 4.26278, 2.03024], [4.239841, 4.226478, 2.026889], [7.043455, 1.445378, 2.03287], [2.772623, 2.831385, 3.942518], [2.808078, 5.61941, 3.946147], [5.603241, 2.830457, 4.197874], [8.473802, 0.061032, 3.948052], [8.507259, 2.830237, 3.944227], [3.132031, 6.54932, 14.235632], [8.165688, -0.861384, 14.237633], [7.591911, 3.152556, 14.236813], [9.884875, 1.428911, 14.536622], [3.712097, 2.537444, 14.236489], [7.935548, 1.164999, 12.322664], [1.687096, 2.306709, 12.328836], [9.613952, 3.384278, 12.321228], [3.368917, 4.527205, 12.324995], [5.655815, 2.845494, 12.239918], [9.894539, 1.430649, 10.306985], [3.665308, 2.542338, 10.31068], [3.12735, 6.505591, 10.310833], [8.183345, -0.8128, 10.311752], [7.641511, 3.141917, 10.293956], [3.371367, 4.52577, 8.28744], [8.479593, -2.79559, 8.377555], [7.938196, 1.164341, 8.294295], [1.699523, 2.301962, 8.289422], [9.621829, 3.391511, 8.29532], [8.178267, -0.849089, 6.385006], [7.621215, 3.146316, 6.345703], [9.922574, 1.399794, 6.08038], [3.733371, 2.526321, 6.369719], [3.124654, 6.547722, 6.375648], [2.870228, 0.012626, 16.668796], [8.429682, 5.661904, 16.668985], [5.648505, -0.029357, 16.667403], [5.64955, 2.839285, 16.365224], [5.6524, 5.704495, 16.670766], [4.261401, 1.438526, 18.578448], [7.072745, -1.422178, 18.579352], [4.223045, 7.097876, 18.577252], [7.036402, 4.235419, 18.5809], [4.237372, -1.398906, 18.663535], [5.64773, 2.835834, 0.015086], [5.628569, 5.658488, 0.015057], [2.822055, 0.028107, 0.012659], [8.470449, 5.638787, 0.017102], [5.666617, 0.010891, 0.015663], [7.032323, 4.231051, 2.039591], [4.234172, -1.403025, 1.949458], [4.252573, 1.431679, 2.027618], [7.074389, -1.420735, 2.033049], [4.220948, 7.092719, 2.03388], [8.434043, 5.665381, 3.940249], [5.645679, -0.030071, 3.944834], [0.002708, 0.018488, 4.248175], [5.644832, 5.694806, 3.944834], [2.867486, 0.001692, 3.949607], [5.959475, 0.901969, 14.23779], [5.34219, 4.785911, 14.238106], [1.944669, 0.330084, 14.238525], [4.237898, -1.394952, 14.539276], [9.355695, 5.359476, 14.235956], [5.112371, 6.810815, 12.328694], [7.33402, 5.126574, 12.323933], [3.969239, 0.561584, 12.328153], [6.190859, -1.120181, 12.326297], [0.005185, 0.022595, 12.243592], [4.237106, -1.392377, 10.309951], [9.313752, 5.374651, 10.310629], [5.947817, 0.85215, 10.312337], [5.351522, 4.833536, 10.312405], [1.995685, 0.31716, 10.308801], [6.195434, -1.113271, 8.293475], [5.645784, 2.840409, 8.380187], [5.103268, 6.801442, 8.288457], [7.334448, 5.131393, 8.295154], [3.971899, 0.550138, 8.285998], [5.35408, 4.767319, 6.368565], [1.94828, 0.320429, 6.379965], [4.235682, -1.413562, 6.078898], [9.363655, 5.379139, 6.377378], [5.96823, 0.907906, 6.36351]]}, "relaxed_by_dft_angstrom": {"symbols": ["Al", "Al", "Al", "Al", "Al", "Al", "Al", "Al", "Al", "Al", "Al", "Al", "Al", "Al", "Al", "Al", "Al", "Al", "Al", "Al", "Al", "Al", "Al", "Al", "Al", "Al", "Al", "Al", "Al", "Al", "Al", "Al", "Al", "Al", "Al", "Al", "Al", "Al", "Al", "Al", "Al", "Al", "Al", "Al", "Al", "Al", "Ge", "Al", "Al", "Al", "Al", "Al", "Al", "Al", "Al", "Al", "Al", "Al", "Al", "Al", "Al", "Al", "Al", "Al", "Al", "Al", "Al", "Al", "Al", "Al", "Al", "Al", "Al", "Al", "Al", "Al", "Al", "Al", "Al", "Al", "Al", "Al", "Al", "Al", "Al", "Al", "Al", "Al", "Al", "Al", "Al", "Al", "Al", "Al", "Al", "Al", "Al", "Al", "Al", "Al"], "cell": [[8.470856, -2.823619, 0.0], [2.823619, 8.470856, 0.0], [0.0, 0.0, 20.58118]], "positions": [[8.515684, 2.835954, 16.665766], [2.780962, 2.835763, 16.666492], [2.825742, 5.615496, 16.665889], [8.473242, -2.808376, 16.364023], [8.473776, 0.058306, 16.668329], [9.907989, 4.260489, 18.576935], [4.248002, 4.222233, 18.579131], [7.04521, 1.449117, 18.576799], [1.386965, 1.410509, 18.578411], [9.882351, 1.424057, 18.663277], [8.466482, -2.813057, 0.013847], [8.450583, 0.015556, 0.014128], [8.469235, 2.858618, 0.01586], [2.821651, 2.818038, 0.016754], [2.840371, 5.660029, 0.015], [1.381004, 1.411652, 2.030405], [9.875712, 1.43004, 1.950198], [9.904037, 4.261574, 2.036804], [4.243671, 4.226632, 2.027379], [7.048857, 1.458978, 2.041896], [2.770849, 2.827156, 3.935992], [2.809237, 5.613603, 3.945398], [5.607371, 2.844044, 4.221719], [8.469171, 0.069754, 3.949202], [8.507501, 2.854143, 3.98066], [3.137615, 6.550728, 14.237108], [8.165611, -0.860781, 14.235664], [7.593743, 3.154224, 14.234171], [9.886045, 1.431192, 14.537876], [3.712756, 2.535109, 14.235247], [7.937756, 1.162029, 12.324357], [1.685867, 2.306558, 12.326067], [9.618629, 3.38363, 12.323223], [3.366023, 4.5273, 12.325071], [5.652445, 2.843106, 12.237214], [9.890128, 1.433017, 10.303699], [3.660065, 2.544183, 10.310187], [3.128525, 6.504121, 10.306178], [8.180477, -0.81723, 10.309368], [7.642836, 3.142809, 10.308977], [3.374012, 4.525112, 8.283897], [8.476835, -2.800546, 8.3686], [7.941041, 1.145725, 8.310586], [1.697183, 2.305, 8.287759], [9.632474, 3.383221, 8.300952], [8.171732, -0.864634, 6.380264], [7.60879, 3.110004, 6.399924], [9.926535, 1.398245, 6.069013], [3.729423, 2.527902, 6.368208], [3.139022, 6.544051, 6.374449], [2.870604, 0.010965, 16.66761], [8.428602, 5.658042, 16.663676], [5.650248, -0.033025, 16.66551], [5.650321, 2.837315, 16.362692], [5.648241, 5.703978, 16.665835], [4.262887, 1.438336, 18.577133], [7.072925, -1.42515, 18.576947], [4.221867, 7.094462, 18.578947], [7.033745, 4.233751, 18.576245], [4.23677, -1.400375, 18.661343], [5.648962, 2.836747, 0.017701], [5.627436, 5.65913, 0.015303], [2.820379, 0.032906, 0.010517], [8.469572, 5.638935, 0.01416], [5.669121, 0.013379, 0.013132], [7.036003, 4.234097, 2.045892], [4.231471, -1.398085, 1.942929], [4.256513, 1.436819, 2.022494], [7.073332, -1.416382, 2.031396], [4.21791, 7.096317, 2.032457], [8.432273, 5.691475, 3.928525], [5.646557, -0.009605, 3.941024], [0.002683, 0.014803, 4.244876], [5.641137, 5.704148, 3.944452], [2.867146, 0.010796, 3.937785], [5.959139, 0.9023, 14.235493], [5.342504, 4.78516, 14.23187], [1.944868, 0.331075, 14.236143], [4.237673, -1.393887, 14.537607], [9.360463, 5.360214, 14.232264], [5.115257, 6.809458, 12.326174], [7.335971, 5.129991, 12.323244], [3.968868, 0.560131, 12.326129], [6.190065, -1.1206, 12.324291], [0.006711, 0.019556, 12.240466], [4.239762, -1.394653, 10.305874], [9.314817, 5.369895, 10.304328], [5.949289, 0.850833, 10.305895], [5.352643, 4.834004, 10.307435], [1.993987, 0.31641, 10.300864], [6.192914, -1.128065, 8.285945], [5.638714, 2.838592, 8.394995], [5.112753, 6.801236, 8.282929], [7.33936, 5.129141, 8.303085], [3.972726, 0.551015, 8.28535], [5.365981, 4.770188, 6.373084], [1.949575, 0.327398, 6.372451], [4.243458, -1.39498, 6.071473], [9.355481, 5.355033, 6.364161], [5.969315, 0.892932, 6.37639]]}}, {"cell": "Σ5(100) twist boundary with one Ge", "site": "in place of one Al, 0.1 Å from site 2, 12 neighbours at 2.85–3.06 Å and the next at 3.99", "energy_from_the_grain_eV": -0.19, "k_mesh": [6, 6, 3], "energy_eV": -57798.21698457251, "stress_GPa": [[-0.1566, -0.0, 0.0], [-0.0, -0.1566, 0.0], [0.0, 0.0, -0.1534]], "total_site_moment_bohr_magnetons": 0.0, "start_made_by": "relaxation in the learned potential PET-OMat", "start_angstrom": {"symbols": ["Al", "Al", "Al", "Al", "Al", "Al", "Al", "Al", "Al", "Al", "Al", "Al", "Al", "Al", "Al", "Al", "Al", "Al", "Al", "Al", "Al", "Al", "Al", "Al", "Al", "Al", "Al", "Al", "Al", "Al", "Al", "Al", "Al", "Al", "Al", "Al", "Al", "Al", "Al", "Al", "Al", "Al", "Al", "Al", "Al", "Al", "Al", "Al", "Al", "Al", "Al", "Al", "Al", "Al", "Al", "Al", "Al", "Al", "Al", "Al", "Al", "Al", "Al", "Al", "Al", "Al", "Al", "Al", "Al", "Al", "Al", "Al", "Ge", "Al", "Al", "Al", "Al", "Al", "Al", "Al", "Al", "Al", "Al", "Al", "Al", "Al", "Al", "Al", "Al", "Al", "Al", "Al", "Al", "Al", "Al", "Al", "Al", "Al", "Al", "Al"], "cell": [[8.470856, -2.823619, 0.0], [2.823619, 8.470856, 0.0], [0.0, 0.0, 20.58118]], "positions": [[8.519591, 2.83932, 16.663738], [2.781125, 2.839594, 16.663738], [2.827038, 5.618285, 16.662795], [8.473976, -2.807781, 16.360433], [8.473678, 0.060628, 16.662795], [9.912931, 4.265219, 18.572817], [4.253329, 4.226504, 18.57088], [7.047387, 1.45241, 18.57088], [1.387784, 1.413695, 18.572817], [9.885785, 1.427647, 18.655315], [8.473976, -2.807781, 0.019722], [8.453869, 0.020705, 0.003057], [8.473674, 2.859725, 0.005189], [2.82704, 2.819188, 0.005189], [2.846847, 5.658208, 0.003057], [1.396923, 1.422486, 2.018635], [9.885785, 1.427647, 1.943142], [9.903792, 4.256428, 2.018635], [4.250357, 4.224947, 2.025766], [7.050359, 1.453966, 2.025766], [2.788407, 2.843181, 3.940572], [2.829248, 5.622966, 3.947029], [5.650357, 2.839457, 4.248145], [8.471468, 0.055947, 3.947029], [8.512309, 2.835733, 3.940572], [3.134148, 6.546194, 14.233878], [8.166567, -0.86728, 14.233878], [7.591749, 3.148287, 14.235607], [9.885785, 1.427647, 14.534703], [3.708965, 2.530626, 14.235607], [7.934631, 1.156717, 12.326184], [1.686002, 2.299193, 12.324297], [9.614713, 3.37972, 12.324297], [3.366084, 4.522196, 12.326184], [5.650357, 2.839457, 12.242847], [9.885785, 1.427647, 10.313055], [3.663777, 2.54104, 10.312817], [3.125289, 6.499335, 10.306484], [8.175425, -0.820422, 10.306484], [7.636938, 3.137873, 10.312817], [3.368857, 4.513634, 8.299607], [8.473976, -2.807781, 8.37319], [7.931858, 1.16528, 8.299607], [1.68662, 2.302099, 8.294892], [9.614095, 3.376815, 8.294892], [8.171259, -0.847845, 6.399147], [7.594991, 3.143131, 6.378062], [9.885785, 1.427647, 6.065629], [3.705724, 2.535783, 6.378062], [3.129456, 6.526759, 6.399147], [2.871528, 0.016137, 16.662795], [8.429187, 5.662777, 16.662795], [5.650219, -0.029775, 16.663738], [5.650357, 2.839457, 16.360872], [5.650496, 5.708689, 16.663738], [4.26331, 1.442428, 18.57088], [7.076121, -1.423116, 18.572817], [4.224594, 7.10203, 18.572817], [7.037404, 4.236485, 18.57088], [4.238548, -1.395971, 18.655315], [5.650357, 2.839457, 0.008998], [5.63009, 5.662775, 0.005189], [2.831606, 0.035946, 0.003057], [8.469109, 5.642968, 0.003057], [5.670625, 0.016139, 0.005189], [7.035847, 4.239458, 2.025766], [4.238548, -1.395971, 1.943142], [4.264867, 1.439456, 2.025766], [7.067329, -1.413977, 2.018635], [4.233386, 7.092891, 2.018635], [8.433868, 5.660567, 3.947029], [5.646632, -0.022493, 3.940572], [0.00312, 0.015838, 4.348705], [5.654083, 5.701407, 3.940572], [2.866847, 0.018347, 3.947029], [5.959188, 0.898065, 14.235607], [5.341527, 4.780849, 14.235607], [1.94362, 0.323247, 14.233878], [4.238548, -1.395971, 14.534703], [9.357093, 5.355666, 14.233878], [5.110093, 6.803812, 12.324297], [7.333097, 5.12373, 12.326184], [3.967618, 0.555185, 12.326184], [6.190621, -1.124899, 12.324297], [0.00312, 0.015838, 12.237462], [4.238548, -1.395971, 10.313055], [9.310235, 5.364524, 10.306484], [5.948775, 0.852875, 10.312817], [5.35194, 4.826038, 10.312817], [1.99048, 0.31439, 10.306484], [6.187716, -1.124281, 8.294892], [5.650357, 2.839457, 8.37498], [5.112998, 6.803195, 8.294892], [7.324534, 5.120957, 8.299607], [3.976181, 0.557958, 8.299607], [5.346683, 4.78409, 6.378062], [1.963055, 0.318555, 6.399147], [4.238548, -1.395971, 6.065629], [9.337658, 5.360358, 6.399147], [5.954032, 0.894824, 6.378062]]}, "relaxed_by_dft_angstrom": {"symbols": ["Al", "Al", "Al", "Al", "Al", "Al", "Al", "Al", "Al", "Al", "Al", "Al", "Al", "Al", "Al", "Al", "Al", "Al", "Al", "Al", "Al", "Al", "Al", "Al", "Al", "Al", "Al", "Al", "Al", "Al", "Al", "Al", "Al", "Al", "Al", "Al", "Al", "Al", "Al", "Al", "Al", "Al", "Al", "Al", "Al", "Al", "Al", "Al", "Al", "Al", "Al", "Al", "Al", "Al", "Al", "Al", "Al", "Al", "Al", "Al", "Al", "Al", "Al", "Al", "Al", "Al", "Al", "Al", "Al", "Al", "Al", "Al", "Ge", "Al", "Al", "Al", "Al", "Al", "Al", "Al", "Al", "Al", "Al", "Al", "Al", "Al", "Al", "Al", "Al", "Al", "Al", "Al", "Al", "Al", "Al", "Al", "Al", "Al", "Al", "Al"], "cell": [[8.470856, -2.823619, 0.0], [2.823619, 8.470856, 0.0], [0.0, 0.0, 20.58118]], "positions": [[8.51959, 2.839319, 16.663738], [2.781125, 2.839595, 16.663738], [2.827037, 5.618286, 16.662795], [8.473976, -2.807781, 16.360433], [8.473677, 0.060628, 16.662795], [9.912931, 4.26522, 18.572817], [4.253329, 4.226504, 18.57088], [7.047386, 1.45241, 18.57088], [1.387784, 1.413694, 18.572817], [9.885785, 1.427647, 18.655315], [8.473976, -2.807781, 0.019722], [8.453868, 0.020705, 0.003057], [8.473675, 2.859725, 0.005189], [2.82704, 2.819189, 0.005189], [2.846846, 5.658208, 0.003057], [1.396923, 1.422486, 2.018635], [9.885785, 1.427647, 1.943142], [9.903792, 4.256428, 2.018635], [4.250356, 4.224947, 2.025766], [7.050358, 1.453967, 2.025766], [2.788407, 2.843182, 3.940572], [2.829247, 5.622967, 3.947029], [5.650357, 2.839457, 4.248145], [8.471467, 0.055947, 3.947029], [8.512308, 2.835732, 3.940572], [3.134148, 6.546194, 14.233878], [8.166567, -0.86728, 14.233878], [7.591749, 3.148287, 14.235607], [9.885785, 1.427647, 14.534703], [3.708965, 2.530626, 14.235607], [7.93463, 1.156717, 12.326184], [1.686002, 2.299193, 12.324297], [9.614713, 3.379721, 12.324297], [3.366084, 4.522196, 12.326184], [5.650357, 2.839457, 12.242847], [9.885785, 1.427647, 10.313055], [3.663776, 2.54104, 10.312817], [3.12529, 6.499335, 10.306484], [8.175425, -0.820421, 10.306484], [7.636938, 3.137874, 10.312817], [3.368857, 4.513634, 8.299607], [8.473976, -2.807781, 8.37319], [7.931857, 1.16528, 8.299607], [1.68662, 2.302098, 8.294892], [9.614095, 3.376815, 8.294892], [8.171259, -0.847845, 6.399147], [7.594991, 3.143131, 6.378062], [9.885785, 1.427647, 6.065629], [3.705724, 2.535783, 6.378062], [3.129456, 6.526759, 6.399147], [2.871528, 0.016137, 16.662795], [8.429186, 5.662777, 16.662795], [5.65022, -0.029776, 16.663738], [5.650357, 2.839457, 16.360872], [5.650495, 5.708689, 16.663738], [4.26331, 1.442428, 18.57088], [7.07612, -1.423116, 18.572817], [4.224595, 7.10203, 18.572817], [7.037404, 4.236486, 18.57088], [4.238548, -1.395971, 18.655315], [5.650357, 2.839457, 0.008998], [5.630089, 5.662774, 0.005189], [2.831606, 0.035946, 0.003057], [8.469109, 5.642968, 0.003057], [5.670625, 0.016139, 0.005189], [7.035848, 4.239458, 2.025766], [4.238548, -1.395971, 1.943142], [4.264867, 1.439456, 2.025766], [7.067329, -1.413977, 2.018635], [4.233386, 7.092891, 2.018635], [8.433867, 5.660567, 3.947029], [5.646633, -0.022494, 3.940572], [0.00312, 0.015838, 4.348705], [5.654082, 5.701407, 3.940572], [2.866847, 0.018347, 3.947029], [5.959188, 0.898065, 14.235607], [5.341527, 4.780849, 14.235607], [1.943621, 0.323247, 14.233878], [4.238548, -1.395971, 14.534703], [9.357094, 5.355666, 14.233878], [5.110094, 6.803812, 12.324297], [7.333097, 5.12373, 12.326184], [3.967618, 0.555184, 12.326184], [6.190621, -1.124899, 12.324297], [0.00312, 0.015838, 12.237462], [4.238548, -1.395971, 10.313055], [9.310235, 5.364524, 10.306484], [5.948774, 0.852876, 10.312817], [5.35194, 4.826038, 10.312817], [1.990479, 0.314389, 10.306484], [6.187716, -1.124281, 8.294892], [5.650357, 2.839457, 8.37498], [5.112999, 6.803195, 8.294892], [7.324534, 5.120957, 8.299607], [3.976181, 0.557957, 8.299607], [5.346683, 4.78409, 6.378062], [1.963056, 0.318555, 6.399147], [4.238548, -1.395971, 6.065629], [9.337659, 5.360358, 6.399147], [5.954032, 0.894824, 6.378062]]}}, {"cell": "Σ5(100) twist boundary with one Ge", "site": "in place of one Al, 0.0 Å from site 3, with like sites only 2.79 Å apart, 12 neighbours at 2.76–2.99 Å and the next at 3.92", "energy_from_the_grain_eV": 0.003, "k_mesh": [6, 6, 3], "energy_eV": -57798.02596094129, "stress_GPa": [[-0.1987, -0.0114, 0.0304], [-0.0114, -0.1758, -0.0108], [0.0304, -0.0108, -0.075]], "total_site_moment_bohr_magnetons": 0.0, "start_made_by": "relaxation in the learned potential PET-OMat", "start_angstrom": {"symbols": ["Al", "Al", "Al", "Al", "Al", "Al", "Al", "Al", "Al", "Al", "Al", "Al", "Al", "Al", "Al", "Al", "Al", "Al", "Al", "Al", "Al", "Al", "Al", "Al", "Al", "Al", "Al", "Al", "Al", "Al", "Al", "Al", "Al", "Al", "Al", "Al", "Al", "Al", "Al", "Al", "Al", "Al", "Ge", "Al", "Al", "Al", "Al", "Al", "Al", "Al", "Al", "Al", "Al", "Al", "Al", "Al", "Al", "Al", "Al", "Al", "Al", "Al", "Al", "Al", "Al", "Al", "Al", "Al", "Al", "Al", "Al", "Al", "Al", "Al", "Al", "Al", "Al", "Al", "Al", "Al", "Al", "Al", "Al", "Al", "Al", "Al", "Al", "Al", "Al", "Al", "Al", "Al", "Al", "Al", "Al", "Al", "Al", "Al", "Al", "Al"], "cell": [[8.470856, -2.823619, 0.0], [2.823619, 8.470856, 0.0], [0.0, 0.0, 20.58118]], "positions": [[8.527376, 2.837437, 16.667809], [2.791333, 2.838072, 16.674389], [2.836908, 5.61513, 16.668969], [8.476032, -2.808254, 16.367463], [8.487204, 0.056157, 16.673119], [9.922245, 4.261928, 18.577867], [4.263666, 4.223049, 18.579799], [7.060212, 1.449209, 18.578205], [1.400726, 1.409847, 18.580701], [9.897196, 1.425574, 18.664594], [8.487425, -2.813478, 0.0147], [8.468869, 0.010062, 0.015221], [8.48752, 2.853548, 0.013252], [2.840815, 2.813041, 0.011061], [2.861723, 5.659829, 0.011522], [1.407597, 1.405949, 2.030848], [9.904527, 1.422515, 1.940277], [9.926621, 4.256256, 2.030261], [4.26738, 4.221576, 2.024137], [7.063573, 1.44433, 2.032151], [2.802879, 2.834362, 3.933286], [2.852401, 5.616423, 3.944038], [5.651339, 2.822606, 4.241001], [8.494448, 0.0546, 3.940353], [8.536774, 2.825117, 3.938753], [3.125653, 6.551022, 14.243045], [8.152161, -0.855592, 14.240973], [7.587653, 3.146636, 14.239893], [9.88171, 1.425723, 14.540416], [3.702471, 2.533564, 14.241875], [7.920127, 1.163617, 12.307304], [1.674556, 2.304092, 12.335424], [9.606589, 3.386913, 12.331125], [3.352231, 4.531008, 12.336022], [5.633657, 2.847525, 12.250326], [9.88194, 1.436223, 10.320841], [3.646536, 2.54745, 10.323395], [3.112259, 6.51614, 10.310837], [8.159458, -0.814762, 10.317191], [7.614704, 3.15203, 10.321844], [3.333178, 4.530356, 8.289319], [8.462345, -2.77638, 8.376745], [7.95093, 1.19967, 8.181079], [1.680865, 2.293883, 8.296874], [9.602752, 3.41168, 8.302152], [8.151024, -0.879164, 6.353291], [7.563753, 3.188698, 6.334096], [9.915386, 1.429026, 6.040607], [3.692872, 2.529132, 6.377069], [3.11057, 6.559645, 6.383146], [2.88135, 0.01489, 16.667529], [8.437683, 5.661741, 16.672691], [5.662428, -0.030753, 16.664448], [5.655598, 2.836407, 16.366756], [5.663087, 5.704759, 16.673532], [4.276569, 1.436619, 18.57755], [7.085613, -1.423102, 18.580468], [4.236304, 7.097487, 18.577642], [7.048698, 4.234066, 18.581421], [4.251836, -1.39717, 18.66337], [5.663314, 2.832119, 0.01418], [5.64551, 5.658611, 0.012679], [2.840737, 0.029723, 0.012142], [8.487078, 5.637962, 0.015539], [5.684588, 0.010249, 0.015628], [7.052229, 4.228291, 2.028525], [4.252188, -1.400858, 1.946027], [4.278057, 1.431637, 2.030101], [7.091554, -1.428182, 2.030986], [4.244161, 7.094449, 2.030496], [8.441583, 5.65135, 3.939307], [5.666716, -0.044699, 3.941027], [0.011759, 0.001453, 4.234914], [5.669906, 5.695435, 3.938286], [2.887204, 0.008391, 3.951813], [5.951841, 0.904078, 14.233841], [5.332948, 4.784907, 14.246589], [1.934853, 0.329277, 14.244508], [4.234895, -1.394127, 14.540834], [9.349716, 5.359584, 14.24015], [5.097887, 6.810254, 12.333731], [7.317321, 5.124499, 12.334488], [3.959286, 0.558864, 12.328599], [6.173163, -1.124011, 12.33188], [-0.006229, 0.025676, 12.24852], [4.217524, -1.403064, 10.313837], [9.294616, 5.371835, 10.32179], [5.934169, 0.855701, 10.303948], [5.324688, 4.836415, 10.315973], [1.984391, 0.316009, 10.31551], [6.158627, -1.142748, 8.292881], [5.61353, 2.85973, 8.376085], [5.095652, 6.808772, 8.28903], [7.30889, 5.108123, 8.291868], [3.96586, 0.560412, 8.298623], [5.304388, 4.786542, 6.369883], [1.941362, 0.321903, 6.37802], [4.22739, -1.421261, 6.075776], [9.344862, 5.358677, 6.374941], [5.920683, 0.890607, 6.367844]]}, "relaxed_by_dft_angstrom": {"symbols": ["Al", "Al", "Al", "Al", "Al", "Al", "Al", "Al", "Al", "Al", "Al", "Al", "Al", "Al", "Al", "Al", "Al", "Al", "Al", "Al", "Al", "Al", "Al", "Al", "Al", "Al", "Al", "Al", "Al", "Al", "Al", "Al", "Al", "Al", "Al", "Al", "Al", "Al", "Al", "Al", "Al", "Al", "Ge", "Al", "Al", "Al", "Al", "Al", "Al", "Al", "Al", "Al", "Al", "Al", "Al", "Al", "Al", "Al", "Al", "Al", "Al", "Al", "Al", "Al", "Al", "Al", "Al", "Al", "Al", "Al", "Al", "Al", "Al", "Al", "Al", "Al", "Al", "Al", "Al", "Al", "Al", "Al", "Al", "Al", "Al", "Al", "Al", "Al", "Al", "Al", "Al", "Al", "Al", "Al", "Al", "Al", "Al", "Al", "Al", "Al"], "cell": [[8.470856, -2.823619, 0.0], [2.823619, 8.470856, 0.0], [0.0, 0.0, 20.58118]], "positions": [[8.526792, 2.836737, 16.665806], [2.792135, 2.836725, 16.669419], [2.837502, 5.613918, 16.667978], [8.479966, -2.809102, 16.366098], [8.486351, 0.0565, 16.668242], [9.921677, 4.259609, 18.578265], [4.264693, 4.220232, 18.578197], [7.061767, 1.446655, 18.577762], [1.40064, 1.41039, 18.579114], [9.897364, 1.424041, 18.663846], [8.487015, -2.813824, 0.013359], [8.467334, 0.010613, 0.016618], [8.488294, 2.853052, 0.016063], [2.840553, 2.811908, 0.014971], [2.861089, 5.656333, 0.013917], [1.401663, 1.406441, 2.029668], [9.901351, 1.423693, 1.948033], [9.926261, 4.257726, 2.033052], [4.267661, 4.218113, 2.0297], [7.062341, 1.446646, 2.037777], [2.799868, 2.831309, 3.932749], [2.852107, 5.618184, 3.943991], [5.663474, 2.831198, 4.247765], [8.491323, 0.054924, 3.940514], [8.535835, 2.83521, 3.946624], [3.125678, 6.548513, 14.238891], [8.152497, -0.859584, 14.235503], [7.582853, 3.150854, 14.236937], [9.88126, 1.42945, 14.540176], [3.701789, 2.533891, 14.235113], [7.922779, 1.162257, 12.317107], [1.675761, 2.302069, 12.33053], [9.604219, 3.38446, 12.330739], [3.351664, 4.527622, 12.33017], [5.635592, 2.847223, 12.240913], [9.884375, 1.434575, 10.324486], [3.647197, 2.546819, 10.308074], [3.109225, 6.50936, 10.309717], [8.161334, -0.82385, 10.32148], [7.620851, 3.158473, 10.320903], [3.346247, 4.533768, 8.289428], [8.463012, -2.794243, 8.373932], [7.93154, 1.167299, 8.262554], [1.680802, 2.305938, 8.284486], [9.604236, 3.390026, 8.290248], [8.14264, -0.874588, 6.360135], [7.576555, 3.162944, 6.362859], [9.9114, 1.430183, 6.03153], [3.698484, 2.538272, 6.376727], [3.118807, 6.559848, 6.380072], [2.879396, 0.014569, 16.666515], [8.438818, 5.660079, 16.669457], [5.662326, -0.032156, 16.663811], [5.657364, 2.836973, 16.365786], [5.661602, 5.70379, 16.671068], [4.275775, 1.436045, 18.577239], [7.087357, -1.426024, 18.578255], [4.236237, 7.095819, 18.577842], [7.049233, 4.231012, 18.579073], [4.251362, -1.399565, 18.663809], [5.665339, 2.83255, 0.01426], [5.644291, 5.656863, 0.015305], [2.841106, 0.03069, 0.013443], [8.487769, 5.636309, 0.015304], [5.685892, 0.010165, 0.01493], [7.051435, 4.229332, 2.032208], [4.254218, -1.401213, 1.946662], [4.27929, 1.431611, 2.032064], [7.0886, -1.427933, 2.03235], [4.239075, 7.095954, 2.030704], [8.441135, 5.654364, 3.944675], [5.664914, -0.039528, 3.948398], [0.008447, 0.013567, 4.248273], [5.6683, 5.699076, 3.936754], [2.880174, 0.009416, 3.942486], [5.948279, 0.903445, 14.231267], [5.332357, 4.785307, 14.24058], [1.933354, 0.329604, 14.241818], [4.232124, -1.391004, 14.543475], [9.34964, 5.358557, 14.23557], [5.098818, 6.810458, 12.328781], [7.31971, 5.12915, 12.329866], [3.956783, 0.557787, 12.327148], [6.174331, -1.123637, 12.327073], [-0.008561, 0.021431, 12.244896], [4.222707, -1.395313, 10.309787], [9.295607, 5.368326, 10.307894], [5.92594, 0.853433, 10.313412], [5.33069, 4.837644, 10.310368], [1.981956, 0.322021, 10.308891], [6.161142, -1.141915, 8.286527], [5.617595, 2.859292, 8.374516], [5.095642, 6.814427, 8.287628], [7.310841, 5.122571, 8.286793], [3.956235, 0.558028, 8.287638], [5.316222, 4.788436, 6.368747], [1.936816, 0.339051, 6.369937], [4.225347, -1.398277, 6.068138], [9.338707, 5.351349, 6.383493], [5.932646, 0.899804, 6.377717]]}}], "run_times": ["r²SCAN equation of state in the DFT code (1 atoms): 5 s on 16 vCPUs (AMD EPYC).", "vibrations with the learned potential PET-OMat (108 atoms): 67 s on 16 vCPUs (Intel Xeon).", "search for sites, and vibrations, with the learned potential PET-OMat, 4 runs (88 to 108 atoms): 75 to 164 s each on 16 vCPUs (Intel Xeon).", "r²SCAN relaxation, 16 runs (88 to 108 atoms): 35 to 803 s each on 16 vCPUs (AMD EPYC, Intel Xeon).", "search for the boundary's structure with the learned potential PET-OMat, 3 runs (88 to 100 atoms): 37 to 52 s each on 16 vCPUs (Intel Xeon)."]}